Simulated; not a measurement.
{"material": "Nb₆C₅ on InGaP₂(110)", "family": "metallic compounds on III–V and II–VI semiconductors", "design": {"semiconductor": "InGaP2", "face": "(110)", "contact": "Nb6C5"}, "name": "Nb₆C₅ on InGaP₂(110)", "semiconductor": "InGaP2", "semiconductor_face": "(110)", "contact": "Nb6C5", "contact_structure": "relaxed from COD 1536531", "contact_space_group": "C2/m", "spin": "none, so any magnetic order is left out", "terminating_element": null, "segregated_element": null, "method": "Periodic cells of alternating semiconductor and contact, each with two interfaces and its own orientation of the contact, which takes the strain. The learned potential PET-MAD chose each cell's endings and arrangement. Our DFT code then relaxed all but the semiconductor's middle in r²SCAN (PAW, 480 eV). A barrier joins r²SCAN's Fermi level to the bulk's HSE06 band edges through the electrostatic potential in that middle, with spin–orbit coupling in the valence edge. It and the interface energy are means of the cell's two interfaces. The interface energy is against the bulk semiconductor and the strained contact, whose strain energy is the learned potential's, at the chemical potentials given, which are in the middle of any range that is left free, and against the pure element for any added atoms. That with no reservoir has each cell at the potentials that favour it least, of those that the two crystals allow with the difference between the two mixed elements held as given. A relaxation has settled once its forces are under 0.12 eV/Å and the next step promises under 0.03 eV, or once they are under 0.35 eV/Å and two steps have gained under 0.03 eV.", "check_against_measurements": {"summary": "This method failed its comparison with measurements on such contacts. Against 47 published barriers of cleanly laid contacts on III–V crystals, nearly all pure metals and two on an antimony-covered face, it was 0.30 eV off (root mean square), and 0.19 eV too low on average. The difference between two contacts on one crystal was 0.22 eV off, which is worse than the 0.17 eV of predicting none, though the difference between two semiconductors under one metal did beat that. These compounds, the ordered alloys and interface energies are unchecked. So these values are this method's, and aren't known to be a real contact's.", "properties": {}}, "notes": ["every interface is clean and at 0 K; the search lets the outer 3 to 4 Å of each crystal mix, which for a reactive metal can take up most or all of the contact, as that may be only 11 Å thick", "the search is short and can miss the lowest arrangement, and the barriers have no image lowering or band bending", "the k-mesh is shifted to leave out the zone's centre, so states at a band's very edge aren't sampled; a negative barrier means that the Fermi level lies in the band, and its size is rough", "VASP supplied the band edges' small steps from the k-mesh to the true extrema, and the spin–orbit shift", "the two mixed elements' chemical potentials differ as the energies of formation of InP and GaP do, or as nearly as the contact allows", "InGaP₂ is an ordered crystal, which stands for the alloy with equal parts"], "caution": "Some of these results are doubtful; see the notes after them.", "electron_barrier_eV": 0.76, "hole_barrier_eV": 0.97, "hse06_band_gap_eV": 1.73, "interface_energy_J_per_m2": 0.93, "interface_energy_with_no_reservoir_J_per_m2": 1.49, "values_are": "means over the cells", "cells_without_a_result": 0, "barrier_standard_error_eV": 0.07, "barrier_standard_error_is": "from the 0.14 eV by which such a contact's cells usually scatter", "chemical_potentials_against_the_elements_eV": {"In": -0.35, "Ga": -0.64, "P": -0.35, "Nb": -0.69, "C": -0.83}, "cells": [{"contact_face": "(001)", "contact_strains_percent": [5.4, 4.1], "area_angstrom2": 114.3, "formula": "C52Ga40In35Nb73P78", "electron_barrier_eV": 0.69, "hole_barrier_eV": 1.04, "interface_energy_J_per_m2": 0.54, "k_mesh": [6, 2, 1], "largest_force_eV_per_angstrom": 0.076, "relaxation_settled": true, "thickest_mixed_layer_angstrom": 1.8, "contact_atoms": 125, "contact_atoms_over_3.6_angstrom_from_the_semiconductors": 76, "structure_from_the_learned_potential": {"lattice_angstrom": [[0.0, 5.714, 0.0], [-20.01, 0.0, 0.0], [-3.109, -2.73, 44.52]], "species": ["Nb", "Nb", "Nb", "Nb", "Nb", "Nb", "Nb", "Nb", "Nb", "Nb", "Nb", "Nb", "C", "C", "C", "C", "C", "C", "C", "C", "C", "C", "C", "C", "Nb", "Nb", "Nb", "Nb", "Nb", "Nb", "Nb", "Nb", "Nb", "Nb", "Nb", "Nb", "P", "P", "P", "P", "P", "P", "P", "Ga", "Ga", "Ga", "Ga", "Ga", "In", "In", "In", "In", "In", "P", "P", "P", "P", "P", "P", "P", "P", "P", "P", "Ga", "Ga", "Ga", "Ga", "Ga", "In", "In", "In", "In", "In", "P", "P", "P", "P", "P", "Ga", "P", "Ga", "P", "Ga", "P", "Ga", "P", "Ga", "P", "P", "In", "P", "In", "P", "In", "P", "In", "P", "In", "Ga", "P", "Ga", "P", "Ga", "P", "Ga", "P", "Ga", "P", "P", "In", "P", "In", "P", "In", "P", "In", "P", "In", "Ga", "P", "Ga", "P", "Ga", "P", "Ga", "P", "Ga", "P", "P", "In", "P", "In", "P", "In", "P", "In", "P", "In", "Ga", "P", "Ga", "P", "Ga", "P", "Ga", "P", "Ga", "P", "P", "P", "P", "P", "P", "In", "In", "In", "In", "In", "Ga", "Ga", "Ga", "P", "P", "P", "Ga", "Ga", "P", "P", "P", "P", "P", "In", "In", "In", "In", "P", "P", "Nb", "In", "Ga", "Ga", "Ga", "Ga", "Ga", "P", "P", "P", "P", "P", "P", "Nb", "Nb", "Nb", "Nb", "Nb", "Nb", "Nb", "Nb", "Nb", "Nb", "Nb", "Nb", "C", "C", "C", "C", "C", "C", "C", "C", "C", "C", "C", "C", "Nb", "Nb", "Nb", "Nb", "Nb", "Nb", "Nb", "Nb", "Nb", "Nb", "Nb", "Nb", "C", "C", "C", "C", "C", "C", "C", "C", "Nb", "Nb", "Nb", "Nb", "Nb", "Nb", "Nb", "Nb", "Nb", "Nb", "Nb", "Nb", "C", "C", "C", "C", "C", "C", "C", "C", "C", "C", "C", "C", "Nb", "Nb", "Nb", "Nb", "Nb", "Nb", "Nb", "Nb", "Nb", "Nb", "Nb", "Nb", "C", "C", "C", "C", "C", "C", "C", "C"], "cartesian_positions_angstrom": [[-17.798, 4.838, -18.568], [-19.598, 1.748, -18.556], [-16.367, 1.957, -18.558], [-2.82, 1.981, -18.504], [-14.6, 4.624, -18.539], [-4.591, 4.658, -18.487], [-9.604, 1.789, -18.488], [-12.803, 1.987, -18.512], [-1.382, 4.844, -18.491], [-6.375, 2.001, -18.449], [-11.392, 4.868, -18.472], [-7.795, 4.878, -18.436], [-17.928, 2.846, -17.367], [-19.596, 5.69, -17.352], [-16.256, 5.695, -17.35], [-14.594, 2.841, -17.327], [-1.268, 2.866, -17.29], [-2.903, 5.734, -17.258], [-12.951, 5.724, -17.281], [-9.612, 5.747, -17.248], [-4.572, 2.883, -17.245], [-7.946, 2.909, -17.228], [-11.267, 2.91, -17.246], [-6.246, 5.741, -17.22], [-19.526, 3.765, -16.296], [-9.594, 3.822, -16.198], [-14.621, 0.985, -16.244], [-4.548, 1.0, -16.165], [-16.321, 3.738, -16.19], [-12.972, 3.766, -16.158], [-2.923, 3.778, -16.135], [-17.927, 0.921, -16.156], [-1.223, 1.028, -16.118], [-6.233, 3.803, -16.083], [-11.296, 1.041, -16.073], [-7.955, 1.044, -16.052], [-17.957, 4.691, -14.525], [-9.633, 2.022, -14.397], [-2.846, 1.955, -14.406], [-19.539, 1.918, -14.423], [-16.292, 1.886, -14.413], [-13.065, 1.912, -14.399], [-6.207, 1.81, -14.338], [-4.662, 4.926, -14.083], [-7.705, 4.934, -14.059], [-11.758, 5.085, -14.048], [-0.387, 5.216, -14.021], [-15.498, 5.263, -14.021], [-18.001, 2.868, -12.268], [-2.168, 2.801, -12.063], [-13.838, 2.767, -12.066], [-9.92, 2.795, -12.005], [-6.041, 2.724, -11.952], [-4.134, 4.396, -11.887], [-15.833, 4.341, -11.891], [-0.14, 4.326, -11.877], [-11.885, 4.391, -11.858], [-7.962, 4.371, -11.837], [-17.998, 1.295, -10.174], [-2.048, 1.285, -10.036], [-13.954, 1.283, -10.022], [-9.974, 1.287, -9.994], [-6.015, 1.267, -9.934], [-0.026, 5.725, -9.993], [-15.97, 5.715, -9.987], [-4.035, 5.703, -9.918], [-11.962, 5.719, -9.912], [-7.995, 5.708, -9.897], [-18.006, 2.807, -8.085], [-1.974, 2.848, -8.02], [-14.02, 2.858, -8.015], [-10.006, 2.85, -7.993], [-5.994, 2.87, -7.975], [-19.988, 4.405, -8.008], [-16.023, 4.402, -8.003], [-12.001, 4.386, -7.971], [-3.985, 4.382, -7.968], [-8.007, 4.382, -7.958], [-16.008, 0.0, -6.003], [-18.009, 1.308, -6.003], [-12.006, 0.0, -6.003], [-14.007, 1.308, -6.003], [-8.004, 0.0, -6.003], [-10.005, 1.308, -6.003], [-4.002, 0.0, -6.003], [-6.003, 1.308, -6.003], [0.0, 0.0, -6.003], [-2.001, 1.308, -6.003], [-16.008, 4.406, -4.002], [-18.009, 2.857, -4.002], [-12.006, 4.406, -4.002], [-14.007, 2.857, -4.002], [-8.004, 4.406, -4.002], [-10.005, 2.857, -4.002], [-4.002, 4.406, -4.002], [-6.003, 2.857, -4.002], [0.0, 4.406, -4.002], [-2.001, 2.857, -4.002], [-16.008, 0.0, -2.001], [-18.009, 1.308, -2.001], [-12.006, 0.0, -2.001], [-14.007, 1.308, -2.001], [-8.004, 0.0, -2.001], [-10.005, 1.308, -2.001], [-4.002, 0.0, -2.001], [-6.003, 1.308, -2.001], [0.0, 0.0, -2.001], [-2.001, 1.308, -2.001], [-16.008, 4.406, 0.0], [-18.009, 2.857, 0.0], [-12.006, 4.406, 0.0], [-14.007, 2.857, 0.0], [-8.004, 4.406, 0.0], [-10.005, 2.857, 0.0], [-4.002, 4.406, 0.0], [-6.003, 2.857, 0.0], [0.0, 4.406, 0.0], [-2.001, 2.857, 0.0], [-16.008, 0.0, 2.001], [-18.009, 1.308, 2.001], [-12.006, 0.0, 2.001], [-14.007, 1.308, 2.001], [-8.004, 0.0, 2.001], [-10.005, 1.308, 2.001], [-4.002, 0.0, 2.001], [-6.003, 1.308, 2.001], [0.0, 0.0, 2.001], [-2.001, 1.308, 2.001], [-16.008, 4.406, 4.002], [-18.009, 2.857, 4.002], [-12.006, 4.406, 4.002], [-14.007, 2.857, 4.002], [-8.004, 4.406, 4.002], [-10.005, 2.857, 4.002], [-4.002, 4.406, 4.002], [-6.003, 2.857, 4.002], [0.0, 4.406, 4.002], [-2.001, 2.857, 4.002], [-16.008, 0.0, 6.003], [-18.009, 1.308, 6.003], [-12.006, 0.0, 6.003], [-14.007, 1.308, 6.003], [-8.004, 0.0, 6.003], [-10.005, 1.308, 6.003], [-4.002, 0.0, 6.003], [-6.003, 1.308, 6.003], [0.0, 0.0, 6.003], [-2.001, 1.308, 6.003], [-16.008, 4.39, 7.94], [-0.035, 4.376, 7.952], [-11.978, 4.383, 7.961], [-4.052, 4.405, 8.041], [-7.962, 4.407, 8.047], [-18.024, 2.887, 7.951], [-13.995, 2.884, 7.957], [-2.063, 2.846, 8.02], [-9.953, 2.847, 8.024], [-6.008, 2.761, 8.138], [-16.018, 5.744, 9.852], [-19.987, 5.73, 9.873], [-12.043, 5.739, 9.885], [-18.001, 1.302, 9.912], [-14.033, 1.305, 9.926], [-2.011, 1.224, 10.002], [-4.056, 5.66, 10.088], [-7.963, 5.663, 10.094], [-10.004, 1.234, 10.015], [-6.008, 1.358, 10.344], [-19.901, 4.415, 11.802], [-16.027, 4.446, 11.793], [-12.123, 4.42, 11.813], [-17.953, 2.81, 11.898], [-14.082, 2.829, 11.904], [-1.864, 2.784, 11.965], [-10.156, 2.782, 11.992], [-4.009, 4.222, 12.012], [-8.019, 4.252, 12.044], [-6.016, 2.559, 12.624], [-6.038, 5.432, 13.673], [-19.563, 5.166, 13.968], [-12.519, 5.154, 13.974], [-16.027, 5.204, 13.972], [-2.941, 5.007, 14.037], [-9.11, 5.088, 14.054], [-17.706, 1.993, 14.273], [-7.735, 1.994, 14.314], [-14.318, 2.052, 14.294], [-11.0, 2.042, 14.311], [-1.088, 2.052, 14.3], [-4.316, 2.044, 14.325], [-16.028, 2.972, 15.955], [-6.036, 2.995, 15.994], [-19.391, 2.976, 15.962], [-14.305, 5.891, 15.987], [-9.33, 3.009, 16.031], [-1.112, 5.902, 16.014], [-10.959, 5.904, 16.032], [-12.658, 2.996, 16.084], [-17.721, 5.889, 16.075], [-4.347, 0.239, 16.137], [-2.728, 3.02, 16.125], [-7.697, 0.231, 16.234], [-16.03, 1.109, 17.112], [-19.386, 1.117, 17.124], [-14.344, 3.962, 17.132], [-17.706, 3.972, 17.134], [-12.665, 1.126, 17.158], [-1.042, 3.975, 17.16], [-11.015, 3.976, 17.184], [-4.385, 3.988, 17.205], [-7.678, 4.003, 17.226], [-9.348, 1.149, 17.225], [-6.032, 1.173, 17.229], [-2.7, 1.157, 17.222], [-15.899, 4.848, 18.331], [-19.494, 4.855, 18.343], [-14.48, 2.0, 18.358], [-12.684, 5.065, 18.392], [-0.91, 2.011, 18.379], [-5.912, 4.872, 18.419], [-10.913, 2.018, 18.412], [-17.7, 2.22, 18.373], [-9.486, 4.859, 18.427], [-4.478, 2.048, 18.444], [-7.69, 2.254, 18.46], [-2.698, 5.064, 18.437], [-19.349, 3.029, 19.663], [-14.354, 5.88, 19.665], [-9.363, 3.037, 19.727], [-4.358, 5.899, 19.72], [-6.046, 3.048, 19.733], [-1.028, 5.887, 19.68], [-16.034, 3.024, 19.656], [-11.043, 5.887, 19.708], [-4.5, 4.058, 20.984], [-19.5, 1.186, 20.938], [-14.498, 4.048, 20.943], [-9.511, 1.199, 20.997], [-0.88, 4.045, 20.938], [-15.88, 1.189, 20.945], [-10.901, 4.055, 20.994], [-5.898, 1.195, 20.994], [-2.695, 0.978, 21.066], [-17.69, 3.821, 21.031], [-12.697, 0.973, 21.064], [-7.706, 3.839, 21.101], [-2.692, 4.92, 22.199], [-17.686, 2.057, 22.177], [-12.701, 4.921, 22.214], [-7.711, 2.065, 22.233], [-1.027, 2.06, 22.177], [-16.029, 4.915, 22.182], [-11.046, 2.063, 22.233], [-6.047, 4.926, 22.228], [-4.356, 2.06, 22.218], [-19.347, 4.916, 22.171], [-14.353, 2.064, 22.198], [-9.368, 4.926, 22.242], [-2.692, 3.146, 23.325], [-17.692, 0.288, 23.319], [-12.703, 3.159, 23.361], [-7.708, 0.3, 23.378], [-0.881, 5.783, 23.411], [-15.891, 2.929, 23.433], [-10.9, 5.799, 23.479], [-5.902, 2.933, 23.462], [-4.506, 5.793, 23.454], [-19.49, 2.929, 23.406], [-14.502, 5.789, 23.436], [-9.513, 2.94, 23.483], [-19.348, 1.079, 24.672], [-14.356, 3.951, 24.725], [-9.37, 1.103, 24.763], [-4.363, 3.941, 24.712], [-6.051, 1.092, 24.732], [-1.034, 3.94, 24.671], [-16.03, 1.092, 24.708], [-11.048, 3.961, 24.762]]}, "structure_relaxed_in_r2scan": {"lattice_angstrom": [[0.0, 5.714, 0.0], [-20.01, 0.0, 0.0], [-3.088, -2.709, 44.571]], "species": ["Nb", "Nb", "Nb", "Nb", "Nb", "Nb", "Nb", "Nb", "Nb", "Nb", "Nb", "Nb", "C", "C", "C", "C", "C", "C", "C", "C", "C", "C", "C", "C", "Nb", "Nb", "Nb", "Nb", "Nb", "Nb", "Nb", "Nb", "Nb", "Nb", "Nb", "Nb", "P", "P", "P", "P", "P", "P", "P", "Ga", "Ga", "Ga", "Ga", "Ga", "In", "In", "In", "In", "In", "P", "P", "P", "P", "P", "P", "P", "P", "P", "P", "Ga", "Ga", "Ga", "Ga", "Ga", "In", "In", "In", "In", "In", "P", "P", "P", "P", "P", "Ga", "P", "Ga", "P", "Ga", "P", "Ga", "P", "Ga", "P", "P", "In", "P", "In", "P", "In", "P", "In", "P", "In", "Ga", "P", "Ga", "P", "Ga", "P", "Ga", "P", "Ga", "P", "P", "In", "P", "In", "P", "In", "P", "In", "P", "In", "Ga", "P", "Ga", "P", "Ga", "P", "Ga", "P", "Ga", "P", "P", "In", "P", "In", "P", "In", "P", "In", "P", "In", "Ga", "P", "Ga", "P", "Ga", "P", "Ga", "P", "Ga", "P", "P", "P", "P", "P", "P", "In", "In", "In", "In", "In", "Ga", "Ga", "Ga", "P", "P", "P", "Ga", "Ga", "P", "P", "P", "P", "P", "In", "In", "In", "In", "P", "P", "Nb", "In", "Ga", "Ga", "Ga", "Ga", "Ga", "P", "P", "P", "P", "P", "P", "Nb", "Nb", "Nb", "Nb", "Nb", "Nb", "Nb", "Nb", "Nb", "Nb", "Nb", "Nb", "C", "C", "C", "C", "C", "C", "C", "C", "C", "C", "C", "C", "Nb", "Nb", "Nb", "Nb", "Nb", "Nb", "Nb", "Nb", "Nb", "Nb", "Nb", "Nb", "C", "C", "C", "C", "C", "C", "C", "C", "Nb", "Nb", "Nb", "Nb", "Nb", "Nb", "Nb", "Nb", "Nb", "Nb", "Nb", "Nb", "C", "C", "C", "C", "C", "C", "C", "C", "C", "C", "C", "C", "Nb", "Nb", "Nb", "Nb", "Nb", "Nb", "Nb", "Nb", "Nb", "Nb", "Nb", "Nb", "C", "C", "C", "C", "C", "C", "C", "C"], "cartesian_positions_angstrom": [[-17.794, 4.842, -18.607], [-19.61, 1.739, -18.574], [-16.371, 1.964, -18.568], [-2.828, 2.015, -18.534], [-14.612, 4.596, -18.54], [-4.595, 4.653, -18.501], [-9.613, 1.8, -18.525], [-12.792, 2.014, -18.533], [-1.383, 4.864, -18.508], [-6.378, 2.026, -18.467], [-11.403, 4.887, -18.498], [-7.787, 4.906, -18.47], [-17.942, 2.844, -17.408], [-19.598, 5.669, -17.396], [-16.243, 5.67, -17.372], [-14.596, 2.821, -17.366], [-1.245, 2.872, -17.344], [-2.91, 5.736, -17.263], [-12.981, 5.712, -17.303], [-9.612, 5.763, -17.27], [-4.579, 2.895, -17.3], [-7.96, 2.929, -17.288], [-11.239, 2.918, -17.321], [-6.228, 5.738, -17.246], [-19.51, 3.743, -16.325], [-9.596, 3.81, -16.27], [-14.605, 1.009, -16.246], [-4.546, 1.049, -16.177], [-16.344, 3.695, -16.191], [-12.937, 3.745, -16.167], [-2.907, 3.772, -16.155], [-17.935, 0.866, -16.169], [-1.235, 1.08, -16.101], [-6.252, 3.788, -16.1], [-11.296, 1.077, -16.068], [-7.968, 1.084, -16.058], [-17.974, 4.644, -14.533], [-9.647, 2.109, -14.448], [-2.847, 1.983, -14.412], [-19.51, 1.891, -14.454], [-16.319, 1.855, -14.417], [-13.055, 1.961, -14.388], [-6.214, 1.854, -14.358], [-4.581, 4.883, -14.135], [-7.513, 5.071, -14.052], [-12.047, 5.191, -14.055], [-0.432, 5.188, -14.036], [-15.498, 5.224, -14.033], [-17.987, 2.864, -12.289], [-2.189, 2.766, -12.043], [-13.816, 2.751, -12.017], [-9.929, 2.844, -12.043], [-6.058, 2.728, -11.945], [-4.13, 4.386, -11.903], [-15.826, 4.313, -11.887], [-0.145, 4.291, -11.888], [-11.911, 4.425, -11.871], [-7.957, 4.406, -11.868], [-18.004, 1.29, -10.187], [-2.05, 1.267, -10.016], [-13.965, 1.273, -9.987], [-9.98, 1.314, -10.017], [-6.017, 1.262, -9.929], [-0.029, 5.707, -10.01], [-15.976, 5.702, -9.997], [-4.04, 5.687, -9.932], [-11.962, 5.723, -9.914], [-8.005, 5.712, -9.916], [-18.011, 2.798, -8.098], [-1.983, 2.847, -8.025], [-14.017, 2.868, -8.013], [-10.003, 2.846, -8.003], [-6.004, 2.869, -7.983], [-19.993, 4.401, -8.008], [-16.029, 4.4, -8.0], [-11.995, 4.39, -7.965], [-3.994, 4.38, -7.966], [-8.013, 4.391, -7.961], [-16.008, 0.0, -6.003], [-18.009, 1.308, -6.003], [-12.006, 0.0, -6.003], [-14.007, 1.308, -6.003], [-8.004, 0.0, -6.003], [-10.005, 1.308, -6.003], [-4.002, 0.0, -6.003], [-6.003, 1.308, -6.003], [0.0, 0.0, -6.003], [-2.001, 1.308, -6.003], [-16.008, 4.406, -4.002], [-18.009, 2.857, -4.002], [-12.006, 4.406, -4.002], [-14.007, 2.857, -4.002], [-8.004, 4.406, -4.002], [-10.005, 2.857, -4.002], [-4.002, 4.406, -4.002], [-6.003, 2.857, -4.002], [0.0, 4.406, -4.002], [-2.001, 2.857, -4.002], [-16.008, 0.0, -2.001], [-18.009, 1.308, -2.001], [-12.006, 0.0, -2.001], [-14.007, 1.308, -2.001], [-8.004, 0.0, -2.001], [-10.005, 1.308, -2.001], [-4.002, 0.0, -2.001], [-6.003, 1.308, -2.001], [0.0, 0.0, -2.001], [-2.001, 1.308, -2.001], [-16.008, 4.406, 0.0], [-18.009, 2.857, 0.0], [-12.006, 4.406, 0.0], [-14.007, 2.857, 0.0], [-8.004, 4.406, 0.0], [-10.005, 2.857, 0.0], [-4.002, 4.406, 0.0], [-6.003, 2.857, 0.0], [0.0, 4.406, 0.0], [-2.001, 2.857, 0.0], [-16.008, 0.0, 2.001], [-18.009, 1.308, 2.001], [-12.006, 0.0, 2.001], [-14.007, 1.308, 2.001], [-8.004, 0.0, 2.001], [-10.005, 1.308, 2.001], [-4.002, 0.0, 2.001], [-6.003, 1.308, 2.001], [0.0, 0.0, 2.001], [-2.001, 1.308, 2.001], [-16.008, 4.406, 4.002], [-18.009, 2.857, 4.002], [-12.006, 4.406, 4.002], [-14.007, 2.857, 4.002], [-8.004, 4.406, 4.002], [-10.005, 2.857, 4.002], [-4.002, 4.406, 4.002], [-6.003, 2.857, 4.002], [0.0, 4.406, 4.002], [-2.001, 2.857, 4.002], [-16.008, 0.0, 6.003], [-18.009, 1.308, 6.003], [-12.006, 0.0, 6.003], [-14.007, 1.308, 6.003], [-8.004, 0.0, 6.003], [-10.005, 1.308, 6.003], [-4.002, 0.0, 6.003], [-6.003, 1.308, 6.003], [0.0, 0.0, 6.003], [-2.001, 1.308, 6.003], [-16.011, 4.382, 7.936], [-0.03, 4.361, 7.934], [-11.988, 4.377, 7.955], [-4.06, 4.406, 8.037], [-7.968, 4.417, 8.047], [-18.02, 2.872, 7.965], [-14.001, 2.875, 7.965], [-2.066, 2.847, 8.023], [-9.957, 2.852, 8.028], [-6.016, 2.769, 8.138], [-16.02, 5.722, 9.86], [-19.986, 5.707, 9.855], [-12.056, 5.73, 9.881], [-18.003, 1.278, 9.91], [-14.042, 1.297, 9.924], [-2.009, 1.199, 9.968], [-4.048, 5.654, 10.096], [-7.995, 5.669, 10.111], [-10.032, 1.239, 10.003], [-6.014, 1.36, 10.345], [-19.9, 4.328, 11.735], [-16.038, 4.432, 11.811], [-12.154, 4.434, 11.825], [-17.928, 2.762, 11.919], [-14.097, 2.819, 11.905], [-1.845, 2.722, 11.929], [-10.241, 2.766, 11.979], [-3.94, 4.212, 12.012], [-8.11, 4.235, 12.04], [-6.036, 2.711, 12.55], [-6.015, 5.51, 13.697], [-19.922, 4.887, 13.965], [-12.473, 5.132, 14.015], [-15.944, 5.114, 14.021], [-2.942, 5.012, 14.074], [-9.156, 5.07, 14.076], [-17.682, 1.927, 14.294], [-7.685, 1.989, 14.316], [-14.31, 2.063, 14.309], [-10.988, 2.058, 14.321], [-1.1, 2.081, 14.3], [-4.359, 2.062, 14.312], [-16.03, 2.956, 15.948], [-6.043, 3.015, 15.949], [-19.365, 2.934, 15.944], [-14.317, 5.929, 16.008], [-9.322, 2.998, 16.025], [-1.086, 5.961, 16.024], [-10.96, 5.942, 16.057], [-12.652, 2.971, 16.1], [-17.695, 5.912, 16.125], [-4.35, 0.282, 16.151], [-2.709, 3.03, 16.143], [-7.681, 0.253, 16.273], [-16.047, 1.114, 17.168], [-19.357, 1.118, 17.173], [-14.305, 3.983, 17.159], [-17.704, 3.982, 17.16], [-12.656, 1.149, 17.216], [-1.062, 4.001, 17.181], [-11.014, 3.997, 17.201], [-4.352, 4.024, 17.23], [-7.671, 4.036, 17.255], [-9.313, 1.171, 17.265], [-6.049, 1.211, 17.264], [-2.699, 1.195, 17.266], [-15.884, 4.845, 18.353], [-19.495, 4.849, 18.356], [-14.484, 1.982, 18.38], [-12.673, 5.091, 18.413], [-0.888, 2.006, 18.4], [-5.894, 4.88, 18.441], [-10.89, 2.02, 18.433], [-17.681, 2.22, 18.402], [-9.483, 4.873, 18.443], [-4.476, 2.054, 18.442], [-7.682, 2.286, 18.469], [-2.685, 5.113, 18.454], [-19.344, 3.047, 19.684], [-14.347, 5.898, 19.7], [-9.36, 3.07, 19.752], [-4.352, 5.925, 19.75], [-6.031, 3.08, 19.751], [-1.009, 5.908, 19.708], [-16.017, 3.042, 19.68], [-11.024, 5.918, 19.741], [-4.501, 4.091, 21.0], [-19.493, 1.208, 20.955], [-14.498, 4.07, 20.956], [-9.506, 1.239, 21.014], [-0.868, 4.065, 20.957], [-15.871, 1.209, 20.96], [-10.891, 4.086, 21.005], [-5.88, 1.24, 21.001], [-2.679, 0.984, 21.106], [-17.685, 3.826, 21.069], [-12.684, 0.985, 21.104], [-7.698, 3.865, 21.135], [-2.681, 4.938, 22.224], [-17.673, 2.078, 22.203], [-12.69, 4.941, 22.239], [-7.693, 2.101, 22.255], [-1.038, 2.072, 22.202], [-16.038, 4.928, 22.204], [-11.056, 2.093, 22.252], [-6.055, 4.955, 22.252], [-4.327, 2.089, 22.233], [-19.315, 4.925, 22.194], [-14.328, 2.084, 22.222], [-9.339, 4.952, 22.262], [-2.682, 3.174, 23.337], [-17.683, 0.318, 23.336], [-12.692, 3.194, 23.373], [-7.697, 0.349, 23.388], [-0.857, 5.777, 23.44], [-15.871, 2.94, 23.467], [-10.877, 5.813, 23.509], [-5.884, 2.958, 23.495], [-4.504, 5.809, 23.478], [-19.491, 2.924, 23.427], [-14.498, 5.797, 23.464], [-9.508, 2.963, 23.503], [-19.332, 1.094, 24.686], [-14.35, 3.971, 24.746], [-9.351, 1.133, 24.772], [-4.352, 3.972, 24.738], [-6.028, 1.126, 24.742], [-1.003, 3.95, 24.697], [-16.015, 1.113, 24.724], [-11.023, 3.985, 24.777]]}}, {"contact_face": "(001)", "contact_strains_percent": [5.3, 4.2], "area_angstrom2": 114.3, "formula": "C52Ga35In36Nb72P73", "electron_barrier_eV": 0.71, "hole_barrier_eV": 1.02, "interface_energy_J_per_m2": 0.59, "k_mesh": [6, 2, 1], "largest_force_eV_per_angstrom": 0.093, "relaxation_settled": true, "thickest_mixed_layer_angstrom": 0.0, "contact_atoms": 124, "contact_atoms_over_3.6_angstrom_from_the_semiconductors": 76, "structure_from_the_learned_potential": {"lattice_angstrom": [[0.0, 5.714, 0.0], [-20.01, 0.0, 0.0], [7.735, -0.291, 42.814]], "species": ["Nb", "Nb", "Nb", "Nb", "Nb", "Nb", "Nb", "Nb", "Nb", "Nb", "Nb", "Nb", "C", "C", "C", "C", "C", "C", "C", "C", "C", "C", "C", "C", "Nb", "Nb", "Nb", "Nb", "Nb", "Nb", "Nb", "Nb", "Nb", "Nb", "Nb", "Nb", "P", "P", "P", "P", "P", "P", "In", "In", "In", "In", "In", "In", "Ga", "P", "Ga", "Ga", "P", "P", "Ga", "P", "P", "Ga", "In", "In", "In", "In", "In", "P", "P", "P", "P", "P", "Ga", "P", "Ga", "P", "Ga", "P", "Ga", "P", "Ga", "P", "P", "In", "P", "In", "P", "In", "P", "In", "P", "In", "Ga", "P", "Ga", "P", "Ga", "P", "Ga", "P", "Ga", "P", "P", "In", "P", "In", "P", "In", "P", "In", "P", "In", "Ga", "P", "Ga", "P", "Ga", "P", "Ga", "P", "Ga", "P", "P", "In", "P", "In", "P", "In", "P", "In", "P", "In", "Ga", "P", "Ga", "P", "Ga", "P", "Ga", "P", "Ga", "P", "P", "P", "P", "P", "P", "In", "In", "In", "In", "In", "Ga", "Ga", "Ga", "Ga", "Ga", "P", "P", "P", "P", "P", "P", "P", "P", "P", "P", "In", "In", "In", "In", "In", "Ga", "Ga", "Ga", "Ga", "Ga", "P", "P", "P", "P", "P", "P", "P", "Nb", "Nb", "Nb", "Nb", "Nb", "Nb", "Nb", "Nb", "Nb", "Nb", "Nb", "Nb", "C", "C", "C", "C", "C", "C", "C", "C", "C", "C", "C", "C", "Nb", "Nb", "Nb", "Nb", "Nb", "Nb", "Nb", "Nb", "Nb", "Nb", "Nb", "Nb", "C", "C", "C", "C", "C", "C", "C", "C", "Nb", "Nb", "Nb", "Nb", "Nb", "Nb", "Nb", "Nb", "Nb", "Nb", "Nb", "Nb", "C", "C", "C", "C", "C", "C", "C", "C", "C", "C", "C", "C", "Nb", "Nb", "Nb", "Nb", "Nb", "Nb", "Nb", "Nb", "Nb", "Nb", "Nb", "Nb", "C", "C", "C", "C", "C", "C", "C", "C"], "cartesian_positions_angstrom": [[-16.175, 2.136, -16.841], [-17.62, 5.001, -16.83], [-12.592, 2.13, -16.752], [-14.394, 5.19, -16.763], [-19.398, 2.317, -16.721], [-1.185, 5.001, -16.694], [-11.17, 5.006, -16.709], [-7.608, 4.992, -16.64], [-2.587, 2.127, -16.638], [-4.394, 5.218, -16.616], [-9.413, 2.321, -16.628], [-6.207, 2.123, -16.589], [-16.036, 4.13, -15.633], [-17.738, 1.254, -15.581], [-14.391, 1.235, -15.574], [-19.371, 4.118, -15.54], [-12.761, 4.115, -15.521], [-1.033, 1.244, -15.452], [-11.087, 1.241, -15.441], [-9.438, 4.115, -15.414], [-2.689, 4.106, -15.403], [-6.05, 4.103, -15.383], [-4.374, 1.245, -15.373], [-7.754, 1.232, -15.366], [-14.477, 3.102, -14.588], [-19.35, 5.938, -14.45], [-17.586, 3.234, -14.465], [-4.352, 3.186, -14.375], [-16.15, 0.386, -14.44], [-12.712, 5.963, -14.368], [-0.937, 3.198, -14.337], [-9.435, 5.95, -14.312], [-11.174, 3.214, -14.332], [-7.776, 3.21, -14.273], [-2.636, 5.936, -14.204], [-6.069, 5.932, -14.178], [-16.019, 2.204, -12.735], [-17.724, 5.042, -12.707], [-0.857, 5.042, -12.502], [-7.807, 5.101, -12.454], [-11.285, 5.072, -12.475], [-4.319, 5.055, -12.437], [-13.023, 2.327, -12.154], [-18.95, 2.324, -12.142], [-6.031, 2.508, -12.078], [-9.559, 2.459, -12.089], [-2.575, 2.512, -12.091], [-14.929, 4.735, -12.154], [-7.921, 5.696, -10.06], [-18.145, 1.24, -10.011], [-0.193, 5.666, -10.087], [-4.084, 5.689, -10.052], [-13.807, 1.302, -9.981], [-2.137, 1.331, -9.934], [-11.808, 5.689, -10.038], [-5.997, 1.341, -9.897], [-9.86, 1.324, -9.906], [-15.987, 5.712, -9.98], [-18.054, 2.852, -8.04], [-13.944, 2.888, -8.008], [-2.045, 2.878, -7.958], [-9.946, 2.888, -7.947], [-5.998, 2.895, -7.934], [-7.971, 4.431, -8.033], [-0.053, 4.403, -8.051], [-4.021, 4.425, -8.029], [-11.934, 4.413, -8.026], [-16.008, 4.397, -7.994], [-16.008, 0.0, -6.003], [-18.009, 1.308, -6.003], [-12.006, 0.0, -6.003], [-14.007, 1.308, -6.003], [-8.004, 0.0, -6.003], [-10.005, 1.308, -6.003], [-4.002, 0.0, -6.003], [-6.003, 1.308, -6.003], [0.0, 0.0, -6.003], [-2.001, 1.308, -6.003], [-16.008, 4.406, -4.002], [-18.009, 2.857, -4.002], [-12.006, 4.406, -4.002], [-14.007, 2.857, -4.002], [-8.004, 4.406, -4.002], [-10.005, 2.857, -4.002], [-4.002, 4.406, -4.002], [-6.003, 2.857, -4.002], [0.0, 4.406, -4.002], [-2.001, 2.857, -4.002], [-16.008, 0.0, -2.001], [-18.009, 1.308, -2.001], [-12.006, 0.0, -2.001], [-14.007, 1.308, -2.001], [-8.004, 0.0, -2.001], [-10.005, 1.308, -2.001], [-4.002, 0.0, -2.001], [-6.003, 1.308, -2.001], [0.0, 0.0, -2.001], [-2.001, 1.308, -2.001], [-16.008, 4.406, 0.0], [-18.009, 2.857, 0.0], [-12.006, 4.406, 0.0], [-14.007, 2.857, 0.0], [-8.004, 4.406, 0.0], [-10.005, 2.857, 0.0], [-4.002, 4.406, 0.0], [-6.003, 2.857, 0.0], [0.0, 4.406, 0.0], [-2.001, 2.857, 0.0], [-16.008, 0.0, 2.001], [-18.009, 1.308, 2.001], [-12.006, 0.0, 2.001], [-14.007, 1.308, 2.001], [-8.004, 0.0, 2.001], [-10.005, 1.308, 2.001], [-4.002, 0.0, 2.001], [-6.003, 1.308, 2.001], [0.0, 0.0, 2.001], [-2.001, 1.308, 2.001], [-16.008, 4.406, 4.002], [-18.009, 2.857, 4.002], [-12.006, 4.406, 4.002], [-14.007, 2.857, 4.002], [-8.004, 4.406, 4.002], [-10.005, 2.857, 4.002], [-4.002, 4.406, 4.002], [-6.003, 2.857, 4.002], [0.0, 4.406, 4.002], [-2.001, 2.857, 4.002], [-16.008, 0.0, 6.003], [-18.009, 1.308, 6.003], [-12.006, 0.0, 6.003], [-14.007, 1.308, 6.003], [-8.004, 0.0, 6.003], [-10.005, 1.308, 6.003], [-4.002, 0.0, 6.003], [-6.003, 1.308, 6.003], [0.0, 0.0, 6.003], [-2.001, 1.308, 6.003], [-0.007, 4.377, 7.956], [-4.005, 4.384, 7.967], [-16.002, 4.379, 7.971], [-8.026, 4.404, 8.001], [-11.996, 4.4, 8.007], [-18.006, 2.859, 7.984], [-2.008, 2.852, 7.99], [-6.024, 2.858, 8.016], [-13.994, 2.841, 8.029], [-10.011, 2.807, 8.085], [-0.011, 5.694, 9.901], [-3.966, 5.72, 9.906], [-16.058, 5.684, 9.934], [-7.978, 5.722, 9.983], [-12.051, 5.716, 9.992], [-18.039, 1.247, 9.94], [-1.98, 1.284, 9.982], [-5.956, 1.282, 10.02], [-14.072, 1.27, 10.042], [-10.014, 1.288, 10.17], [-19.994, 4.348, 11.842], [-7.843, 4.31, 11.86], [-3.88, 4.405, 11.866], [-12.175, 4.332, 11.89], [-16.162, 4.349, 11.894], [-18.082, 2.696, 11.956], [-1.947, 2.768, 12.005], [-5.824, 2.775, 12.054], [-14.177, 2.77, 12.08], [-10.006, 2.862, 12.259], [-7.589, 5.205, 13.998], [-12.499, 5.255, 14.019], [-3.688, 5.063, 14.066], [-19.79, 4.896, 14.073], [-16.692, 4.85, 14.097], [-18.307, 1.874, 14.356], [-5.083, 1.909, 14.378], [-11.673, 1.878, 14.404], [-8.406, 1.896, 14.401], [-1.712, 1.947, 14.388], [-14.91, 1.956, 14.419], [-10.011, 4.676, 14.503], [-0.016, 1.027, 16.056], [-16.632, 1.007, 16.072], [-6.698, 1.002, 16.099], [-1.674, 3.821, 16.094], [-10.029, 0.904, 16.134], [-15.006, 3.77, 16.151], [-5.019, 3.755, 16.137], [-11.626, 3.732, 16.18], [-3.365, 1.012, 16.165], [-18.333, 3.818, 16.188], [-13.335, 0.998, 16.235], [-8.419, 3.753, 16.271], [-0.011, 2.907, 17.228], [-3.342, 2.898, 17.233], [-18.342, 5.731, 17.249], [-16.673, 2.885, 17.261], [-1.687, 5.755, 17.247], [-5.025, 5.717, 17.25], [-15.004, 5.726, 17.282], [-6.676, 2.847, 17.282], [-13.372, 2.85, 17.308], [-8.35, 5.678, 17.321], [-11.701, 5.689, 17.335], [-10.02, 2.834, 17.341], [-18.346, 1.78, 18.468], [-1.554, 2.0, 18.466], [-16.559, 4.854, 18.484], [-0.14, 4.873, 18.472], [-3.337, 4.663, 18.469], [-6.547, 4.823, 18.476], [-13.353, 4.629, 18.509], [-8.343, 1.741, 18.508], [-15.153, 1.983, 18.536], [-5.115, 1.966, 18.509], [-11.581, 1.94, 18.533], [-10.154, 4.826, 18.558], [-15.049, 3.821, 19.812], [-10.026, 0.946, 19.814], [-4.994, 3.81, 19.779], [-0.007, 0.978, 19.78], [-11.714, 3.811, 19.819], [-6.667, 0.957, 19.786], [-1.665, 3.844, 19.778], [-16.71, 0.975, 19.802], [-15.174, 5.646, 21.086], [-10.166, 2.783, 21.062], [-5.122, 5.644, 21.046], [-0.139, 2.798, 21.073], [-13.372, 3.011, 21.081], [-8.336, 5.866, 21.054], [-3.317, 3.024, 21.051], [-18.356, 5.891, 21.086], [-11.575, 5.645, 21.174], [-6.522, 2.79, 21.146], [-1.524, 5.656, 21.164], [-16.568, 2.8, 21.191], [-13.365, 4.775, 22.319], [-8.327, 1.912, 22.265], [-3.307, 4.774, 22.296], [-18.349, 1.924, 22.338], [-10.014, 4.755, 22.281], [-4.977, 1.911, 22.286], [0.008, 4.774, 22.329], [-15.034, 1.912, 22.337], [-11.705, 1.897, 22.306], [-6.655, 4.752, 22.278], [-1.65, 1.912, 22.314], [-16.7, 4.767, 22.34], [-13.483, 1.03, 23.47], [-8.446, 3.873, 23.391], [-3.435, 1.03, 23.437], [-18.476, 3.89, 23.49], [-9.882, 1.021, 23.499], [-4.84, 3.888, 23.523], [-19.864, 1.04, 23.59], [-14.882, 3.89, 23.567], [-11.686, 3.659, 23.539], [-6.649, 0.806, 23.51], [-1.649, 3.66, 23.572], [-16.685, 0.798, 23.59], [-13.352, 2.853, 24.832], [-8.316, 5.699, 24.737], [-3.302, 2.852, 24.822], [-18.336, 5.714, 24.89], [-10.007, 2.857, 24.752], [-4.965, 5.722, 24.786], [-19.999, 2.859, 24.883], [-15.018, 5.725, 24.862]]}, "structure_relaxed_in_r2scan": {"lattice_angstrom": [[0.0, 5.714, 0.0], [-20.01, 0.0, 0.0], [7.759, -0.287, 42.847]], "species": ["Nb", "Nb", "Nb", "Nb", "Nb", "Nb", "Nb", "Nb", "Nb", "Nb", "Nb", "Nb", "C", "C", "C", "C", "C", "C", "C", "C", "C", "C", "C", "C", "Nb", "Nb", "Nb", "Nb", "Nb", "Nb", "Nb", "Nb", "Nb", "Nb", "Nb", "Nb", "P", "P", "P", "P", "P", "P", "In", "In", "In", "In", "In", "In", "Ga", "P", "Ga", "Ga", "P", "P", "Ga", "P", "P", "Ga", "In", "In", "In", "In", "In", "P", "P", "P", "P", "P", "Ga", "P", "Ga", "P", "Ga", "P", "Ga", "P", "Ga", "P", "P", "In", "P", "In", "P", "In", "P", "In", "P", "In", "Ga", "P", "Ga", "P", "Ga", "P", "Ga", "P", "Ga", "P", "P", "In", "P", "In", "P", "In", "P", "In", "P", "In", "Ga", "P", "Ga", "P", "Ga", "P", "Ga", "P", "Ga", "P", "P", "In", "P", "In", "P", "In", "P", "In", "P", "In", "Ga", "P", "Ga", "P", "Ga", "P", "Ga", "P", "Ga", "P", "P", "P", "P", "P", "P", "In", "In", "In", "In", "In", "Ga", "Ga", "Ga", "Ga", "Ga", "P", "P", "P", "P", "P", "P", "P", "P", "P", "P", "In", "In", "In", "In", "In", "Ga", "Ga", "Ga", "Ga", "Ga", "P", "P", "P", "P", "P", "P", "P", "Nb", "Nb", "Nb", "Nb", "Nb", "Nb", "Nb", "Nb", "Nb", "Nb", "Nb", "Nb", "C", "C", "C", "C", "C", "C", "C", "C", "C", "C", "C", "C", "Nb", "Nb", "Nb", "Nb", "Nb", "Nb", "Nb", "Nb", "Nb", "Nb", "Nb", "Nb", "C", "C", "C", "C", "C", "C", "C", "C", "Nb", "Nb", "Nb", "Nb", "Nb", "Nb", "Nb", "Nb", "Nb", "Nb", "Nb", "Nb", "C", "C", "C", "C", "C", "C", "C", "C", "C", "C", "C", "C", "Nb", "Nb", "Nb", "Nb", "Nb", "Nb", "Nb", "Nb", "Nb", "Nb", "Nb", "Nb", "C", "C", "C", "C", "C", "C", "C", "C"], "cartesian_positions_angstrom": [[-16.179, 2.128, -16.854], [-17.627, 4.973, -16.85], [-12.598, 2.13, -16.787], [-14.409, 5.193, -16.77], [-19.402, 2.325, -16.736], [-1.23, 4.962, -16.709], [-11.189, 4.997, -16.709], [-7.593, 4.951, -16.642], [-2.595, 2.102, -16.656], [-4.414, 5.19, -16.63], [-9.44, 2.35, -16.632], [-6.231, 2.099, -16.586], [-16.045, 4.117, -15.663], [-17.75, 1.237, -15.608], [-14.388, 1.223, -15.591], [-19.395, 4.119, -15.583], [-12.791, 4.105, -15.567], [-1.033, 1.245, -15.481], [-11.089, 1.255, -15.469], [-9.447, 4.122, -15.447], [-2.724, 4.075, -15.449], [-6.037, 4.068, -15.409], [-4.378, 1.218, -15.391], [-7.785, 1.232, -15.38], [-14.487, 3.074, -14.603], [-19.382, 5.905, -14.477], [-17.594, 3.225, -14.485], [-4.36, 3.155, -14.375], [-16.185, 0.361, -14.449], [-12.705, 5.961, -14.368], [-0.976, 3.213, -14.338], [-9.443, 5.928, -14.317], [-11.21, 3.251, -14.32], [-7.777, 3.226, -14.26], [-2.659, 5.889, -14.196], [-6.065, 5.875, -14.162], [-16.047, 2.18, -12.721], [-17.769, 5.052, -12.713], [-0.838, 5.038, -12.531], [-7.828, 5.059, -12.457], [-11.327, 5.054, -12.461], [-4.32, 4.975, -12.445], [-13.028, 2.241, -12.196], [-18.922, 2.368, -12.144], [-6.058, 2.387, -12.124], [-9.585, 2.393, -12.133], [-2.543, 2.345, -12.14], [-15.014, 4.653, -12.138], [-7.92, 5.699, -10.063], [-18.113, 1.203, -10.044], [-0.188, 5.667, -10.117], [-4.092, 5.67, -10.051], [-13.767, 1.338, -9.97], [-2.147, 1.318, -9.921], [-11.772, 5.705, -10.033], [-5.994, 1.335, -9.895], [-9.841, 1.353, -9.904], [-15.891, 5.715, -9.958], [-18.046, 2.833, -8.073], [-13.929, 2.908, -8.0], [-2.035, 2.884, -7.957], [-9.944, 2.899, -7.935], [-6.0, 2.893, -7.934], [-7.968, 4.435, -8.023], [-0.04, 4.401, -8.056], [-4.021, 4.417, -8.014], [-11.923, 4.429, -8.012], [-16.0, 4.395, -7.975], [-16.008, 0.0, -6.003], [-18.009, 1.308, -6.003], [-12.006, 0.0, -6.003], [-14.007, 1.308, -6.003], [-8.004, 0.0, -6.003], [-10.005, 1.308, -6.003], [-4.002, 0.0, -6.003], [-6.003, 1.308, -6.003], [0.0, 0.0, -6.003], [-2.001, 1.308, -6.003], [-16.008, 4.406, -4.002], [-18.009, 2.857, -4.002], [-12.006, 4.406, -4.002], [-14.007, 2.857, -4.002], [-8.004, 4.406, -4.002], [-10.005, 2.857, -4.002], [-4.002, 4.406, -4.002], [-6.003, 2.857, -4.002], [0.0, 4.406, -4.002], [-2.001, 2.857, -4.002], [-16.008, 0.0, -2.001], [-18.009, 1.308, -2.001], [-12.006, 0.0, -2.001], [-14.007, 1.308, -2.001], [-8.004, 0.0, -2.001], [-10.005, 1.308, -2.001], [-4.002, 0.0, -2.001], [-6.003, 1.308, -2.001], [0.0, 0.0, -2.001], [-2.001, 1.308, -2.001], [-16.008, 4.406, 0.0], [-18.009, 2.857, 0.0], [-12.006, 4.406, 0.0], [-14.007, 2.857, 0.0], [-8.004, 4.406, 0.0], [-10.005, 2.857, 0.0], [-4.002, 4.406, 0.0], [-6.003, 2.857, 0.0], [0.0, 4.406, 0.0], [-2.001, 2.857, 0.0], [-16.008, 0.0, 2.001], [-18.009, 1.308, 2.001], [-12.006, 0.0, 2.001], [-14.007, 1.308, 2.001], [-8.004, 0.0, 2.001], [-10.005, 1.308, 2.001], [-4.002, 0.0, 2.001], [-6.003, 1.308, 2.001], [0.0, 0.0, 2.001], [-2.001, 1.308, 2.001], [-16.008, 4.406, 4.002], [-18.009, 2.857, 4.002], [-12.006, 4.406, 4.002], [-14.007, 2.857, 4.002], [-8.004, 4.406, 4.002], [-10.005, 2.857, 4.002], [-4.002, 4.406, 4.002], [-6.003, 2.857, 4.002], [0.0, 4.406, 4.002], [-2.001, 2.857, 4.002], [-16.008, 0.0, 6.003], [-18.009, 1.308, 6.003], [-12.006, 0.0, 6.003], [-14.007, 1.308, 6.003], [-8.004, 0.0, 6.003], [-10.005, 1.308, 6.003], [-4.002, 0.0, 6.003], [-6.003, 1.308, 6.003], [0.0, 0.0, 6.003], [-2.001, 1.308, 6.003], [-0.014, 4.386, 7.961], [-4.002, 4.384, 7.957], [-16.01, 4.378, 7.968], [-8.034, 4.402, 7.996], [-12.001, 4.397, 8.001], [-18.016, 2.861, 7.988], [-2.006, 2.849, 7.995], [-6.025, 2.869, 8.007], [-14.002, 2.843, 8.028], [-10.016, 2.8, 8.095], [-0.026, 5.701, 9.917], [-3.976, 5.715, 9.901], [-16.059, 5.676, 9.94], [-7.988, 5.708, 9.99], [-12.054, 5.701, 9.998], [-18.043, 1.242, 9.929], [-1.999, 1.303, 9.993], [-5.973, 1.27, 9.974], [-14.072, 1.264, 10.021], [-10.021, 1.286, 10.179], [-20.009, 4.371, 11.859], [-7.854, 4.288, 11.857], [-3.921, 4.439, 11.87], [-12.192, 4.308, 11.881], [-16.167, 4.356, 11.903], [-18.101, 2.714, 11.931], [-1.974, 2.809, 12.026], [-5.814, 2.76, 11.991], [-14.207, 2.749, 12.063], [-10.021, 2.869, 12.27], [-7.55, 5.184, 13.998], [-12.459, 5.263, 14.013], [-4.073, 5.191, 14.065], [-19.742, 4.93, 14.093], [-16.624, 4.861, 14.125], [-18.309, 2.001, 14.38], [-5.052, 1.92, 14.341], [-11.639, 1.859, 14.4], [-8.421, 1.884, 14.418], [-1.695, 2.02, 14.417], [-14.906, 1.978, 14.425], [-9.996, 4.627, 14.502], [0.01, 1.084, 16.035], [-16.648, 1.055, 16.052], [-6.673, 1.023, 16.078], [-1.624, 3.806, 16.14], [-10.007, 0.85, 16.131], [-15.021, 3.765, 16.163], [-5.004, 3.722, 16.14], [-11.621, 3.694, 16.174], [-3.321, 1.071, 16.17], [-18.326, 3.838, 16.225], [-13.34, 1.032, 16.233], [-8.435, 3.726, 16.283], [0.03, 2.926, 17.283], [-3.314, 2.887, 17.297], [-18.326, 5.759, 17.27], [-16.688, 2.911, 17.302], [-1.68, 5.764, 17.256], [-5.012, 5.7, 17.243], [-14.985, 5.727, 17.284], [-6.677, 2.849, 17.31], [-13.365, 2.826, 17.344], [-8.334, 5.657, 17.345], [-11.704, 5.672, 17.35], [-10.002, 2.828, 17.366], [-18.329, 1.798, 18.485], [-1.524, 2.018, 18.483], [-16.541, 4.872, 18.495], [-0.135, 4.899, 18.501], [-3.332, 4.644, 18.473], [-6.535, 4.826, 18.47], [-13.326, 4.6, 18.503], [-8.31, 1.725, 18.518], [-15.164, 2.013, 18.547], [-5.101, 1.991, 18.52], [-11.56, 1.948, 18.524], [-10.153, 4.828, 18.586], [-15.046, 3.819, 19.842], [-10.03, 0.933, 19.831], [-4.984, 3.813, 19.8], [-0.001, 0.98, 19.804], [-11.706, 3.807, 19.846], [-6.646, 0.958, 19.804], [-1.646, 3.852, 19.816], [-16.689, 0.976, 19.82], [-15.172, 5.629, 21.098], [-10.149, 2.757, 21.07], [-5.121, 5.637, 21.055], [-0.114, 2.786, 21.09], [-13.351, 3.014, 21.096], [-8.313, 5.86, 21.067], [-3.297, 3.04, 21.075], [-18.342, 5.888, 21.099], [-11.55, 5.625, 21.216], [-6.501, 2.786, 21.178], [-1.499, 5.657, 21.209], [-16.56, 2.785, 21.223], [-13.349, 4.783, 22.331], [-8.299, 1.926, 22.27], [-3.284, 4.794, 22.308], [-18.329, 1.93, 22.354], [-10.008, 4.753, 22.3], [-4.964, 1.919, 22.296], [0.025, 4.775, 22.347], [-15.024, 1.907, 22.345], [-11.704, 1.877, 22.323], [-6.647, 4.736, 22.299], [-1.641, 1.904, 22.339], [-16.698, 4.758, 22.361], [-13.492, 1.037, 23.468], [-8.448, 3.888, 23.384], [-3.435, 1.043, 23.433], [-18.463, 3.892, 23.492], [-9.859, 1.04, 23.511], [-4.824, 3.915, 23.546], [-19.844, 1.05, 23.615], [-14.879, 3.898, 23.59], [-11.683, 3.652, 23.548], [-6.641, 0.819, 23.524], [-1.64, 3.662, 23.587], [-16.677, 0.796, 23.611], [-13.341, 2.844, 24.828], [-8.308, 5.698, 24.741], [-3.29, 2.856, 24.823], [-18.327, 5.708, 24.909], [-9.979, 2.859, 24.756], [-4.943, 5.728, 24.791], [-19.98, 2.859, 24.891], [-15.003, 5.719, 24.875]]}}, {"contact_face": "(010)", "contact_strains_percent": [4.3, 3.2], "area_angstrom2": 91.5, "formula": "C42Ga25In28Nb60P54", "electron_barrier_eV": 0.88, "hole_barrier_eV": 0.85, "interface_energy_J_per_m2": 1.09, "rough_electron_barriers_at_the_semiconductors_upper_and_lower_faces_from_the_field_in_its_middle_eV": [0.95, 0.81], "k_mesh": [6, 2, 1], "largest_force_eV_per_angstrom": 0.118, "relaxation_settled": true, "thickest_mixed_layer_angstrom": 0.0, "contact_atoms": 102, "contact_atoms_over_3.6_angstrom_from_the_semiconductors": 65, "structure_from_the_learned_potential": {"lattice_angstrom": [[0.0, 5.714, 0.0], [-16.008, 0.0, 0.0], [-7.771, -2.606, 41.529]], "species": ["C", "C", "C", "C", "C", "C", "Nb", "Nb", "Nb", "Nb", "Nb", "Nb", "Nb", "Nb", "Nb", "Nb", "Nb", "Nb", "C", "C", "C", "C", "C", "C", "Nb", "Nb", "Nb", "Nb", "Nb", "Nb", "P", "P", "In", "In", "In", "In", "P", "P", "Ga", "Ga", "P", "P", "P", "P", "Ga", "Ga", "In", "In", "In", "In", "P", "P", "P", "P", "Ga", "P", "Ga", "P", "Ga", "P", "Ga", "P", "P", "In", "P", "In", "P", "In", "P", "In", "Ga", "P", "Ga", "P", "Ga", "P", "Ga", "P", "P", "In", "P", "In", "P", "In", "P", "In", "Ga", "P", "Ga", "P", "Ga", "P", "Ga", "P", "P", "In", "P", "In", "P", "In", "P", "In", "Ga", "P", "Ga", "P", "Ga", "P", "Ga", "P", "P", "P", "P", "P", "In", "In", "In", "In", "Ga", "P", "Ga", "Ga", "Ga", "P", "P", "P", "In", "P", "In", "P", "P", "Ga", "In", "In", "P", "P", "P", "Nb", "Nb", "Nb", "Nb", "Nb", "Nb", "C", "C", "C", "C", "C", "C", "Nb", "Nb", "Nb", "Nb", "Nb", "Nb", "Nb", "Nb", "Nb", "Nb", "Nb", "C", "Nb", "C", "C", "C", "C", "C", "Nb", "Nb", "Nb", "C", "C", "C", "Nb", "Nb", "Nb", "C", "C", "C", "C", "C", "C", "Nb", "Nb", "Nb", "Nb", "Nb", "Nb", "Nb", "Nb", "Nb", "Nb", "Nb", "Nb", "C", "C", "C", "C", "C", "C", "Nb", "Nb", "Nb", "C", "C", "C", "Nb", "Nb", "Nb"], "cartesian_positions_angstrom": [[-1.114, 0.348, -16.684], [-9.109, 0.356, -16.688], [-14.444, 4.13, -16.663], [-6.43, 4.144, -16.677], [-11.802, 2.251, -16.662], [-3.797, 2.258, -16.665], [-15.83, 2.287, -16.608], [-7.736, 2.218, -16.612], [-2.428, 4.124, -16.582], [-10.506, 4.192, -16.573], [-13.081, 0.311, -16.556], [-5.161, 0.394, -16.561], [-2.45, 1.254, -15.275], [-10.399, 1.336, -15.272], [-13.188, 3.126, -15.243], [-5.131, 3.221, -15.251], [-15.744, 5.156, -15.215], [-7.776, 5.096, -15.222], [-1.125, 3.218, -15.162], [-9.112, 3.225, -15.167], [-14.488, 1.292, -15.086], [-6.483, 1.306, -15.085], [-11.784, 5.094, -15.064], [-3.788, 5.098, -15.065], [-15.915, 2.247, -13.747], [-7.897, 2.256, -13.744], [-10.222, 4.39, -13.674], [-2.207, 4.396, -13.671], [-13.172, 5.854, -13.639], [-5.19, 5.864, -13.644], [-15.863, 4.758, -12.538], [-7.861, 4.747, -12.538], [-2.723, 1.75, -12.46], [-10.728, 1.751, -12.455], [-5.655, 2.804, -12.076], [-13.664, 2.81, -12.075], [-11.892, 4.556, -11.782], [-3.893, 4.558, -11.786], [-15.978, 5.739, -10.163], [-7.975, 5.736, -10.162], [-9.999, 1.293, -10.044], [-1.996, 1.295, -10.047], [-5.963, 1.315, -9.982], [-13.966, 1.316, -9.983], [-11.963, 5.703, -9.745], [-3.959, 5.704, -9.747], [-9.96, 2.861, -8.038], [-1.956, 2.861, -8.039], [-6.06, 2.865, -7.987], [-14.064, 2.866, -7.986], [-8.004, 4.456, -8.094], [-0.0, 4.458, -8.094], [-12.009, 4.327, -7.881], [-4.005, 4.328, -7.883], [-12.006, 0.0, -6.003], [-14.007, 1.308, -6.003], [-8.004, 0.0, -6.003], [-10.005, 1.308, -6.003], [-4.002, 0.0, -6.003], [-6.003, 1.308, -6.003], [0.0, 0.0, -6.003], [-2.001, 1.308, -6.003], [-12.006, 4.406, -4.002], [-14.007, 2.857, -4.002], [-8.004, 4.406, -4.002], [-10.005, 2.857, -4.002], [-4.002, 4.406, -4.002], [-6.003, 2.857, -4.002], [0.0, 4.406, -4.002], [-2.001, 2.857, -4.002], [-12.006, 0.0, -2.001], [-14.007, 1.308, -2.001], [-8.004, 0.0, -2.001], [-10.005, 1.308, -2.001], [-4.002, 0.0, -2.001], [-6.003, 1.308, -2.001], [0.0, 0.0, -2.001], [-2.001, 1.308, -2.001], [-12.006, 4.406, 0.0], [-14.007, 2.857, 0.0], [-8.004, 4.406, 0.0], [-10.005, 2.857, 0.0], [-4.002, 4.406, 0.0], [-6.003, 2.857, 0.0], [0.0, 4.406, 0.0], [-2.001, 2.857, 0.0], [-12.006, 0.0, 2.001], [-14.007, 1.308, 2.001], [-8.004, 0.0, 2.001], [-10.005, 1.308, 2.001], [-4.002, 0.0, 2.001], [-6.003, 1.308, 2.001], [0.0, 0.0, 2.001], [-2.001, 1.308, 2.001], [-12.006, 4.406, 4.002], [-14.007, 2.857, 4.002], [-8.004, 4.406, 4.002], [-10.005, 2.857, 4.002], [-4.002, 4.406, 4.002], [-6.003, 2.857, 4.002], [0.0, 4.406, 4.002], [-2.001, 2.857, 4.002], [-12.006, 0.0, 6.003], [-14.007, 1.308, 6.003], [-8.004, 0.0, 6.003], [-10.005, 1.308, 6.003], [-4.002, 0.0, 6.003], [-6.003, 1.308, 6.003], [0.0, 0.0, 6.003], [-2.001, 1.308, 6.003], [-0.045, 4.396, 7.922], [-11.965, 4.356, 7.972], [-8.002, 4.401, 7.988], [-4.035, 4.408, 7.999], [-14.018, 2.886, 7.981], [-2.058, 2.842, 8.051], [-6.015, 2.827, 8.043], [-9.975, 2.803, 8.086], [-0.065, 5.702, 9.893], [-13.995, 1.193, 9.859], [-11.915, 5.632, 9.949], [-7.998, 5.688, 9.973], [-4.021, 5.693, 9.995], [-6.004, 1.342, 10.099], [-2.048, 1.365, 10.146], [-9.982, 1.315, 10.184], [-0.412, 3.906, 11.753], [-8.109, 4.132, 11.948], [-13.419, 2.347, 12.008], [-11.805, 4.554, 12.092], [-4.198, 4.604, 12.145], [-5.732, 2.68, 12.112], [-2.96, 2.049, 12.587], [-10.494, 1.937, 12.684], [-7.485, 5.747, 13.226], [-0.792, 0.527, 13.52], [-14.218, 4.425, 13.603], [-9.903, 4.59, 13.917], [-5.043, 0.495, 14.022], [-7.651, 2.407, 14.043], [-2.289, 4.477, 14.068], [-12.737, 0.437, 14.078], [-15.539, 2.482, 14.178], [-3.619, 5.368, 15.491], [-11.444, 5.311, 15.497], [-8.874, 3.479, 15.511], [-0.922, 3.457, 15.511], [-6.239, 1.605, 15.521], [-14.165, 1.522, 15.531], [-2.229, 1.491, 15.579], [-15.517, 5.401, 15.63], [-4.897, 3.487, 15.667], [-10.159, 1.602, 15.657], [-12.949, 3.425, 15.667], [-7.561, 5.336, 15.708], [-10.249, 4.438, 16.969], [-4.931, 0.657, 16.971], [-2.191, 4.363, 16.984], [-7.506, 2.485, 17.001], [-12.81, 0.563, 17.001], [-3.574, 2.518, 17.054], [-15.613, 2.536, 17.038], [-0.924, 0.609, 17.062], [-11.515, 2.496, 17.076], [-14.2, 4.381, 17.087], [-8.889, 0.622, 17.098], [-6.19, 4.393, 17.105], [-15.655, 5.228, 18.617], [-10.308, 1.398, 18.651], [-4.982, 3.311, 18.657], [-11.528, 5.346, 18.634], [-6.219, 1.558, 18.639], [-0.903, 3.464, 18.624], [-12.767, 3.582, 18.637], [-7.444, 5.51, 18.666], [-2.146, 1.699, 18.62], [-14.22, 4.406, 20.183], [-8.879, 0.599, 20.206], [-3.55, 2.501, 20.203], [-11.548, 2.498, 20.201], [-6.214, 4.408, 20.209], [-0.89, 0.598, 20.187], [-15.648, 2.494, 20.274], [-10.302, 4.403, 20.296], [-4.967, 0.598, 20.295], [-12.799, 0.601, 20.28], [-7.463, 2.511, 20.303], [-2.128, 4.415, 20.286], [-10.131, 1.555, 21.649], [-4.798, 3.459, 21.652], [-15.468, 5.36, 21.625], [-12.979, 3.449, 21.634], [-7.634, 5.356, 21.652], [-2.302, 1.549, 21.641], [-14.224, 1.548, 21.722], [-8.884, 3.453, 21.745], [-3.549, 5.359, 21.74], [-11.554, 5.357, 21.735], [-6.215, 1.552, 21.746], [-0.881, 3.452, 21.734], [-12.984, 0.449, 23.283], [-7.652, 2.361, 23.303], [-2.32, 4.262, 23.287], [-8.893, 0.601, 23.305], [-3.555, 2.505, 23.314], [-14.216, 4.399, 23.296], [-10.129, 4.554, 23.285], [-4.783, 0.74, 23.299], [-15.453, 2.64, 23.286]]}, "structure_relaxed_in_r2scan": {"lattice_angstrom": [[0.0, 5.714, 0.0], [-16.008, 0.0, 0.0], [-7.764, -2.569, 41.534]], "species": ["C", "C", "C", "C", "C", "C", "Nb", "Nb", "Nb", "Nb", "Nb", "Nb", "Nb", "Nb", "Nb", "Nb", "Nb", "Nb", "C", "C", "C", "C", "C", "C", "Nb", "Nb", "Nb", "Nb", "Nb", "Nb", "P", "P", "In", "In", "In", "In", "P", "P", "Ga", "Ga", "P", "P", "P", "P", "Ga", "Ga", "In", "In", "In", "In", "P", "P", "P", "P", "Ga", "P", "Ga", "P", "Ga", "P", "Ga", "P", "P", "In", "P", "In", "P", "In", "P", "In", "Ga", "P", "Ga", "P", "Ga", "P", "Ga", "P", "P", "In", "P", "In", "P", "In", "P", "In", "Ga", "P", "Ga", "P", "Ga", "P", "Ga", "P", "P", "In", "P", "In", "P", "In", "P", "In", "Ga", "P", "Ga", "P", "Ga", "P", "Ga", "P", "P", "P", "P", "P", "In", "In", "In", "In", "Ga", "P", "Ga", "Ga", "Ga", "P", "P", "P", "In", "P", "In", "P", "P", "Ga", "In", "In", "P", "P", "P", "Nb", "Nb", "Nb", "Nb", "Nb", "Nb", "C", "C", "C", "C", "C", "C", "Nb", "Nb", "Nb", "Nb", "Nb", "Nb", "Nb", "Nb", "Nb", "Nb", "Nb", "C", "Nb", "C", "C", "C", "C", "C", "Nb", "Nb", "Nb", "C", "C", "C", "Nb", "Nb", "Nb", "C", "C", "C", "C", "C", "C", "Nb", "Nb", "Nb", "Nb", "Nb", "Nb", "Nb", "Nb", "Nb", "Nb", "Nb", "Nb", "C", "C", "C", "C", "C", "C", "Nb", "Nb", "Nb", "C", "C", "C", "Nb", "Nb", "Nb"], "cartesian_positions_angstrom": [[-1.117, 0.308, -16.668], [-9.113, 0.317, -16.676], [-14.442, 4.102, -16.644], [-6.433, 4.11, -16.661], [-11.8, 2.234, -16.658], [-3.8, 2.229, -16.664], [-15.836, 2.227, -16.577], [-7.731, 2.185, -16.587], [-2.422, 4.104, -16.564], [-10.527, 4.149, -16.553], [-13.072, 0.294, -16.536], [-5.171, 0.348, -16.538], [-2.476, 1.227, -15.263], [-10.423, 1.291, -15.268], [-13.182, 3.111, -15.202], [-5.124, 3.178, -15.222], [-15.734, 5.11, -15.175], [-7.768, 5.083, -15.185], [-1.125, 3.167, -15.153], [-9.12, 3.18, -15.17], [-14.494, 1.278, -15.071], [-6.476, 1.281, -15.077], [-11.788, 5.07, -15.07], [-3.799, 5.068, -15.081], [-15.899, 2.238, -13.725], [-7.882, 2.27, -13.738], [-10.183, 4.372, -13.679], [-2.217, 4.363, -13.685], [-13.147, 5.824, -13.658], [-5.158, 5.816, -13.656], [-15.892, 4.707, -12.514], [-7.885, 4.703, -12.508], [-2.739, 1.726, -12.471], [-10.734, 1.761, -12.461], [-5.656, 2.794, -12.066], [-13.679, 2.809, -12.058], [-11.875, 4.565, -11.782], [-3.874, 4.568, -11.776], [-15.988, 5.721, -10.19], [-7.979, 5.721, -10.183], [-10.006, 1.297, -10.063], [-2.001, 1.302, -10.065], [-5.974, 1.32, -9.976], [-13.981, 1.32, -9.978], [-11.976, 5.727, -9.754], [-3.968, 5.726, -9.75], [-9.961, 2.86, -8.046], [-1.956, 2.861, -8.046], [-6.066, 2.866, -7.988], [-14.071, 2.864, -7.988], [-8.007, 4.462, -8.087], [-0.002, 4.464, -8.09], [-12.015, 4.333, -7.895], [-4.009, 4.333, -7.892], [-12.006, 0.0, -6.003], [-14.007, 1.308, -6.003], [-8.004, 0.0, -6.003], [-10.005, 1.308, -6.003], [-4.002, 0.0, -6.003], [-6.003, 1.308, -6.003], [0.0, 0.0, -6.003], [-2.001, 1.308, -6.003], [-12.006, 4.406, -4.002], [-14.007, 2.857, -4.002], [-8.004, 4.406, -4.002], [-10.005, 2.857, -4.002], [-4.002, 4.406, -4.002], [-6.003, 2.857, -4.002], [0.0, 4.406, -4.002], [-2.001, 2.857, -4.002], [-12.006, 0.0, -2.001], [-14.007, 1.308, -2.001], [-8.004, 0.0, -2.001], [-10.005, 1.308, -2.001], [-4.002, 0.0, -2.001], [-6.003, 1.308, -2.001], [0.0, 0.0, -2.001], [-2.001, 1.308, -2.001], [-12.006, 4.406, 0.0], [-14.007, 2.857, 0.0], [-8.004, 4.406, 0.0], [-10.005, 2.857, 0.0], [-4.002, 4.406, 0.0], [-6.003, 2.857, 0.0], [0.0, 4.406, 0.0], [-2.001, 2.857, 0.0], [-12.006, 0.0, 2.001], [-14.007, 1.308, 2.001], [-8.004, 0.0, 2.001], [-10.005, 1.308, 2.001], [-4.002, 0.0, 2.001], [-6.003, 1.308, 2.001], [0.0, 0.0, 2.001], [-2.001, 1.308, 2.001], [-12.006, 4.406, 4.002], [-14.007, 2.857, 4.002], [-8.004, 4.406, 4.002], [-10.005, 2.857, 4.002], [-4.002, 4.406, 4.002], [-6.003, 2.857, 4.002], [0.0, 4.406, 4.002], [-2.001, 2.857, 4.002], [-12.006, 0.0, 6.003], [-14.007, 1.308, 6.003], [-8.004, 0.0, 6.003], [-10.005, 1.308, 6.003], [-4.002, 0.0, 6.003], [-6.003, 1.308, 6.003], [0.0, 0.0, 6.003], [-2.001, 1.308, 6.003], [-0.034, 4.388, 7.915], [-11.963, 4.343, 7.964], [-7.998, 4.392, 7.986], [-4.019, 4.41, 8.004], [-14.015, 2.872, 7.986], [-2.041, 2.838, 8.044], [-6.004, 2.831, 8.037], [-9.967, 2.8, 8.081], [-0.043, 5.677, 9.893], [-13.978, 1.176, 9.854], [-11.904, 5.641, 9.928], [-7.996, 5.663, 9.985], [-3.994, 5.714, 9.996], [-6.002, 1.331, 10.08], [-2.006, 1.392, 10.156], [-9.968, 1.3, 10.171], [-0.509, 3.836, 11.692], [-8.092, 4.142, 12.0], [-13.386, 2.365, 11.979], [-11.822, 4.562, 12.07], [-4.22, 4.632, 12.147], [-5.704, 2.62, 12.095], [-3.0, 2.047, 12.606], [-10.454, 1.896, 12.671], [-7.747, 5.838, 13.277], [-0.784, 0.558, 13.503], [-14.253, 4.458, 13.61], [-9.919, 4.534, 13.948], [-5.022, 0.494, 14.054], [-7.573, 2.48, 14.076], [-2.262, 4.519, 14.07], [-12.734, 0.438, 14.052], [-15.533, 2.494, 14.144], [-3.625, 5.379, 15.503], [-11.479, 5.338, 15.514], [-8.868, 3.461, 15.538], [-0.919, 3.473, 15.508], [-6.205, 1.618, 15.561], [-14.165, 1.542, 15.545], [-2.241, 1.509, 15.591], [-15.493, 5.453, 15.646], [-4.889, 3.483, 15.694], [-10.153, 1.582, 15.65], [-12.957, 3.41, 15.669], [-7.564, 5.369, 15.71], [-10.252, 4.432, 16.962], [-4.933, 0.646, 16.995], [-2.194, 4.382, 16.968], [-7.501, 2.502, 17.021], [-12.798, 0.58, 17.002], [-3.576, 2.518, 17.083], [-15.626, 2.551, 17.022], [-0.921, 0.624, 17.09], [-11.516, 2.503, 17.071], [-14.19, 4.39, 17.093], [-8.89, 0.619, 17.114], [-6.187, 4.4, 17.122], [-15.647, 5.209, 18.626], [-10.291, 1.388, 18.656], [-4.98, 3.307, 18.676], [-11.53, 5.351, 18.648], [-6.214, 1.554, 18.666], [-0.892, 3.471, 18.638], [-12.758, 3.597, 18.648], [-7.453, 5.503, 18.674], [-2.141, 1.726, 18.629], [-14.215, 4.396, 20.184], [-8.878, 0.596, 20.204], [-3.553, 2.503, 20.206], [-11.543, 2.5, 20.215], [-6.218, 4.407, 20.226], [-0.883, 0.602, 20.202], [-15.658, 2.489, 20.306], [-10.308, 4.398, 20.305], [-4.978, 0.584, 20.322], [-12.778, 0.611, 20.303], [-7.458, 2.519, 20.324], [-2.115, 4.432, 20.304], [-10.113, 1.569, 21.655], [-4.788, 3.467, 21.66], [-15.447, 5.365, 21.628], [-12.984, 3.439, 21.649], [-7.644, 5.347, 21.656], [-2.313, 1.543, 21.646], [-14.218, 1.547, 21.737], [-8.879, 3.454, 21.758], [-3.544, 5.365, 21.749], [-11.549, 5.354, 21.761], [-6.216, 1.549, 21.784], [-0.879, 3.457, 21.767], [-12.974, 0.44, 23.307], [-7.642, 2.342, 23.329], [-2.303, 4.249, 23.296], [-8.888, 0.603, 23.312], [-3.56, 2.511, 23.318], [-14.214, 4.401, 23.3], [-10.12, 4.563, 23.296], [-4.785, 0.751, 23.325], [-15.447, 2.653, 23.313]]}}, {"contact_face": "(021)", "contact_strains_percent": [1.0, -2.0], "area_angstrom2": 114.3, "formula": "C44Ga30In35Nb64P65", "electron_barrier_eV": 0.75, "hole_barrier_eV": 0.98, "interface_energy_J_per_m2": 1.49, "rough_electron_barriers_at_the_semiconductors_upper_and_lower_faces_from_the_field_in_its_middle_eV": [0.52, 0.98], "k_mesh": [4, 2, 1], "largest_force_eV_per_angstrom": 0.2, "relaxation_settled": true, "thickest_mixed_layer_angstrom": 1.0, "contact_atoms": 108, "contact_atoms_over_3.6_angstrom_from_the_semiconductors": 58, "structure_from_the_learned_potential": {"lattice_angstrom": [[4.002, 5.714, 0.0], [-12.006, 11.427, 0.0], [1.41, -4.582, 38.552]], "species": ["C", "C", "C", "Nb", "Nb", "Nb", "C", "C", "C", "Nb", "Nb", "Nb", "C", "C", "C", "Nb", "Nb", "Nb", "Nb", "Nb", "Nb", "C", "C", "Nb", "Nb", "Nb", "P", "P", "Nb", "Nb", "Nb", "P", "In", "In", "In", "P", "In", "P", "In", "P", "P", "P", "P", "Ga", "Ga", "Ga", "P", "Ga", "Ga", "In", "In", "In", "In", "In", "P", "P", "P", "P", "P", "Ga", "P", "Ga", "P", "Ga", "P", "Ga", "P", "Ga", "P", "P", "In", "P", "In", "P", "In", "P", "In", "P", "In", "Ga", "P", "Ga", "P", "Ga", "P", "Ga", "P", "Ga", "P", "P", "In", "P", "In", "P", "In", "P", "In", "P", "In", "Ga", "P", "Ga", "P", "Ga", "P", "Ga", "P", "Ga", "P", "P", "In", "P", "In", "P", "In", "P", "In", "P", "In", "Ga", "P", "Ga", "P", "Ga", "P", "Ga", "P", "Ga", "P", "P", "P", "P", "P", "P", "In", "In", "In", "In", "In", "Ga", "Ga", "P", "P", "Ga", "P", "Ga", "P", "P", "Ga", "In", "In", "In", "In", "P", "In", "Nb", "P", "P", "P", "P", "Nb", "Nb", "Nb", "Nb", "Nb", "Nb", "C", "C", "C", "Nb", "Nb", "Nb", "C", "C", "C", "Nb", "Nb", "Nb", "C", "C", "C", "Nb", "Nb", "Nb", "C", "C", "C", "Nb", "Nb", "Nb", "Nb", "Nb", "Nb", "C", "C", "C", "Nb", "Nb", "Nb", "C", "C", "C", "Nb", "Nb", "Nb", "C", "C", "C", "Nb", "Nb", "Nb", "C", "C", "C", "Nb", "Nb", "Nb", "C", "C", "C", "Nb", "Nb", "Nb", "Nb", "Nb", "Nb", "C", "C", "C", "Nb", "Nb", "Nb", "C", "C", "C", "Nb", "Nb", "Nb"], "cartesian_positions_angstrom": [[-9.346, 9.634, -16.629], [-1.362, 1.972, -16.606], [-5.405, 5.725, -16.528], [-0.682, 4.102, -16.312], [-4.724, 7.815, -16.249], [-8.631, 11.735, -16.124], [-4.047, 9.934, -15.999], [-0.004, 6.187, -15.959], [-7.994, 13.832, -15.968], [-7.264, 15.924, -15.904], [0.745, 8.243, -15.838], [-3.274, 12.032, -15.759], [-2.698, 4.637, -15.395], [-10.665, 12.3, -15.398], [-6.704, 8.445, -15.327], [-5.987, 10.451, -15.2], [-2.044, 6.703, -15.188], [-10.023, 14.374, -15.215], [-8.673, 9.098, -14.647], [-0.603, 1.493, -14.593], [-4.596, 5.225, -14.445], [0.062, 3.524, -14.399], [-4.034, 7.196, -14.194], [-3.342, 9.223, -14.157], [0.8, 5.532, -14.066], [-7.342, 13.792, -13.971], [-7.785, 11.343, -13.718], [-8.646, 16.086, -13.613], [-1.736, 4.262, -13.505], [-10.274, 11.394, -13.51], [-5.92, 7.818, -13.373], [-2.873, 11.383, -13.258], [-1.213, 7.78, -12.614], [1.767, 7.542, -12.179], [1.304, 2.52, -12.172], [-3.775, 4.262, -12.046], [-8.665, 8.932, -11.802], [0.062, 4.652, -11.763], [-4.867, 9.944, -11.792], [-5.99, 7.119, -10.438], [-6.028, 12.806, -10.244], [-9.971, 12.566, -10.078], [-2.002, 7.08, -10.137], [-4.014, 5.726, -10.129], [-7.968, 11.083, -10.127], [-3.991, 11.54, -9.914], [1.99, 6.946, -9.78], [-0.092, 5.727, -9.728], [-7.987, 17.323, -9.493], [-10.012, 14.216, -8.061], [-5.962, 8.493, -8.168], [-5.916, 14.174, -8.094], [-2.026, 8.585, -8.069], [-2.086, 2.953, -7.931], [-4.059, 4.483, -8.049], [-4.01, 10.159, -7.984], [-7.962, 10.084, -7.962], [-7.965, 15.689, -7.905], [-0.002, 4.334, -7.885], [-8.004, 11.427, -6.003], [-6.003, 12.735, -6.003], [-4.002, 5.714, -6.003], [-2.001, 7.021, -6.003], [-4.002, 11.427, -6.003], [-6.003, 7.021, -6.003], [4.002, 5.714, -6.003], [-10.005, 12.735, -6.003], [0.0, 5.714, -6.003], [2.001, 7.021, -6.003], [-8.004, 10.119, -4.002], [-6.003, 14.284, -4.002], [-4.002, 4.406, -4.002], [-2.001, 8.57, -4.002], [-4.002, 10.119, -4.002], [-6.003, 8.57, -4.002], [-8.004, 15.833, -4.002], [2.001, 2.857, -4.002], [0.0, 4.406, -4.002], [-2.001, 2.857, -4.002], [-8.004, 11.427, -2.001], [-6.003, 12.735, -2.001], [-4.002, 5.714, -2.001], [-2.001, 7.021, -2.001], [-4.002, 11.427, -2.001], [-6.003, 7.021, -2.001], [4.002, 5.714, -2.001], [-10.005, 12.735, -2.001], [0.0, 5.714, -2.001], [2.001, 7.021, -2.001], [-8.004, 10.119, 0.0], [-6.003, 14.284, 0.0], [-4.002, 4.406, 0.0], [-2.001, 8.57, 0.0], [-4.002, 10.119, 0.0], [-6.003, 8.57, 0.0], [-8.004, 15.833, 0.0], [2.001, 2.857, 0.0], [0.0, 4.406, 0.0], [-2.001, 2.857, 0.0], [-8.004, 11.427, 2.001], [-6.003, 12.735, 2.001], [-4.002, 5.714, 2.001], [-2.001, 7.021, 2.001], [-4.002, 11.427, 2.001], [-6.003, 7.021, 2.001], [4.002, 5.714, 2.001], [-10.005, 12.735, 2.001], [0.0, 5.714, 2.001], [2.001, 7.021, 2.001], [-8.004, 10.119, 4.002], [-6.003, 14.284, 4.002], [-4.002, 4.406, 4.002], [-2.001, 8.57, 4.002], [-4.002, 10.119, 4.002], [-6.003, 8.57, 4.002], [-8.004, 15.833, 4.002], [2.001, 2.857, 4.002], [0.0, 4.406, 4.002], [-2.001, 2.857, 4.002], [-8.004, 11.427, 6.003], [-6.003, 12.735, 6.003], [-4.002, 5.714, 6.003], [-2.001, 7.021, 6.003], [-4.002, 11.427, 6.003], [-6.003, 7.021, 6.003], [4.002, 5.714, 6.003], [-10.005, 12.735, 6.003], [0.0, 5.714, 6.003], [2.001, 7.021, 6.003], [-0.06, 4.294, 7.908], [-3.972, 10.082, 7.978], [-8.018, 15.86, 8.008], [-3.991, 4.459, 8.066], [-7.996, 10.213, 8.113], [-5.996, 14.358, 7.954], [-9.992, 14.295, 7.977], [-6.052, 8.611, 8.013], [-1.927, 8.563, 8.024], [-2.086, 2.754, 8.039], [-3.981, 11.742, 9.575], [-0.189, 5.56, 9.855], [-10.05, 12.726, 10.009], [-5.956, 12.825, 10.02], [-4.013, 5.757, 10.101], [-1.994, 7.061, 10.057], [-8.235, 16.943, 10.165], [1.792, 6.938, 10.074], [-5.993, 7.106, 10.131], [-7.982, 11.384, 10.318], [-1.68, 3.512, 11.502], [-5.28, 14.658, 11.672], [-9.116, 14.836, 11.839], [-6.266, 8.63, 12.2], [-4.086, 4.751, 12.32], [-0.852, 7.743, 12.355], [-10.199, 11.97, 12.334], [-0.443, 0.998, 12.774], [-3.012, 9.142, 13.133], [1.125, 5.317, 13.263], [-6.849, 12.882, 13.271], [-7.714, 10.705, 13.504], [-3.696, 6.896, 13.634], [0.31, 3.162, 13.701], [-2.308, 11.188, 14.222], [-6.398, 15.026, 14.277], [1.713, 7.429, 14.299], [-5.573, 7.514, 14.281], [-9.578, 11.361, 14.334], [-1.553, 3.792, 14.383], [-8.955, 13.466, 14.677], [-4.939, 9.631, 14.673], [-0.901, 5.865, 14.721], [-4.205, 11.707, 14.911], [-8.277, 15.534, 14.972], [-0.238, 7.964, 14.995], [-11.491, 11.918, 15.258], [-3.419, 4.284, 15.302], [-7.439, 8.063, 15.289], [-6.869, 10.221, 15.454], [-2.861, 6.436, 15.503], [1.146, 2.619, 15.552], [-6.058, 12.25, 15.724], [-2.088, 8.476, 15.789], [1.909, 4.669, 15.821], [-1.516, 10.618, 16.087], [-5.516, 14.408, 16.09], [2.492, 6.812, 16.155], [-8.823, 10.77, 16.333], [-4.818, 6.969, 16.407], [-0.818, 3.166, 16.465], [-7.477, 15.083, 17.076], [0.512, 7.45, 17.084], [-3.474, 11.251, 17.051], [-10.793, 11.376, 17.289], [-2.803, 3.77, 17.308], [-6.792, 7.568, 17.273], [-10.217, 13.501, 17.606], [-2.202, 5.907, 17.588], [-6.195, 9.706, 17.563], [2.55, 4.16, 17.867], [-1.457, 7.983, 17.863], [-5.449, 11.779, 17.818], [3.171, 6.268, 18.091], [-0.832, 10.092, 18.056], [-4.824, 13.889, 18.041], [-0.083, 2.632, 18.495], [-4.087, 6.462, 18.462], [-8.071, 10.258, 18.427], [-7.341, 12.358, 18.775], [0.654, 4.733, 18.849], [-3.345, 8.556, 18.834], [-6.712, 14.463, 19.037], [1.272, 6.834, 19.068], [-2.71, 10.662, 19.052], [-9.935, 10.816, 19.268], [-1.967, 3.192, 19.312], [-5.953, 7.021, 19.307], [-9.387, 12.955, 19.613], [-1.398, 5.334, 19.636], [-5.38, 9.152, 19.618], [-8.696, 14.963, 19.847], [-0.712, 7.343, 19.883], [-4.688, 11.159, 19.835], [0.646, 2.164, 20.563], [-3.349, 5.99, 20.56], [-7.327, 9.792, 20.54], [1.345, 4.184, 20.814], [-2.668, 8.018, 20.797], [-6.667, 11.844, 20.711], [1.884, 6.335, 21.167], [-2.063, 10.155, 21.13], [-6.072, 13.976, 21.107], [-1.345, 2.666, 21.399], [-5.324, 6.516, 21.44], [-9.319, 10.319, 21.361], [-0.725, 4.778, 21.615], [-4.689, 8.631, 21.623], [-8.698, 12.43, 21.554]]}, "structure_relaxed_in_r2scan": {"lattice_angstrom": [[4.002, 5.714, 0.0], [-12.006, 11.427, 0.0], [1.333, -4.586, 38.642]], "species": ["C", "C", "C", "Nb", "Nb", "Nb", "C", "C", "C", "Nb", "Nb", "Nb", "C", "C", "C", "Nb", "Nb", "Nb", "Nb", "Nb", "Nb", "C", "C", "Nb", "Nb", "Nb", "P", "P", "Nb", "Nb", "Nb", "P", "In", "In", "In", "P", "In", "P", "In", "P", "P", "P", "P", "Ga", "Ga", "Ga", "P", "Ga", "Ga", "In", "In", "In", "In", "In", "P", "P", "P", "P", "P", "Ga", "P", "Ga", "P", "Ga", "P", "Ga", "P", "Ga", "P", "P", "In", "P", "In", "P", "In", "P", "In", "P", "In", "Ga", "P", "Ga", "P", "Ga", "P", "Ga", "P", "Ga", "P", "P", "In", "P", "In", "P", "In", "P", "In", "P", "In", "Ga", "P", "Ga", "P", "Ga", "P", "Ga", "P", "Ga", "P", "P", "In", "P", "In", "P", "In", "P", "In", "P", "In", "Ga", "P", "Ga", "P", "Ga", "P", "Ga", "P", "Ga", "P", "P", "P", "P", "P", "P", "In", "In", "In", "In", "In", "Ga", "Ga", "P", "P", "Ga", "P", "Ga", "P", "P", "Ga", "In", "In", "In", "In", "P", "In", "Nb", "P", "P", "P", "P", "Nb", "Nb", "Nb", "Nb", "Nb", "Nb", "C", "C", "C", "Nb", "Nb", "Nb", "C", "C", "C", "Nb", "Nb", "Nb", "C", "C", "C", "Nb", "Nb", "Nb", "C", "C", "C", "Nb", "Nb", "Nb", "Nb", "Nb", "Nb", "C", "C", "C", "Nb", "Nb", "Nb", "C", "C", "C", "Nb", "Nb", "Nb", "C", "C", "C", "Nb", "Nb", "Nb", "C", "C", "C", "Nb", "Nb", "Nb", "C", "C", "C", "Nb", "Nb", "Nb", "Nb", "Nb", "Nb", "C", "C", "C", "Nb", "Nb", "Nb", "C", "C", "C", "Nb", "Nb", "Nb"], "cartesian_positions_angstrom": [[-9.296, 9.574, -16.655], [-1.306, 1.954, -16.665], [-5.327, 5.71, -16.593], [-0.61, 4.082, -16.35], [-4.656, 7.796, -16.307], [-8.571, 11.676, -16.168], [-3.993, 9.908, -16.066], [0.048, 6.176, -16.017], [-7.942, 13.779, -16.034], [-7.22, 15.882, -15.962], [0.818, 8.228, -15.921], [-3.196, 11.995, -15.815], [-2.616, 4.612, -15.45], [-10.622, 12.277, -15.455], [-6.639, 8.404, -15.368], [-5.95, 10.431, -15.252], [-1.982, 6.687, -15.261], [-9.977, 14.361, -15.256], [-8.618, 9.009, -14.668], [-0.577, 1.464, -14.622], [-4.523, 5.203, -14.531], [0.1, 3.508, -14.46], [-3.987, 7.196, -14.306], [-3.268, 9.222, -14.231], [0.827, 5.526, -14.11], [-7.327, 13.771, -14.034], [-7.774, 11.284, -13.775], [-8.585, 16.052, -13.686], [-1.676, 4.235, -13.545], [-10.235, 11.407, -13.563], [-5.838, 7.794, -13.395], [-2.737, 11.341, -13.302], [-1.258, 7.747, -12.567], [1.756, 7.517, -12.213], [1.224, 2.464, -12.202], [-3.739, 4.228, -12.097], [-8.724, 8.902, -11.808], [0.126, 4.676, -11.786], [-4.712, 9.94, -11.856], [-5.998, 7.104, -10.43], [-6.068, 12.867, -10.219], [-10.036, 12.558, -10.074], [-2.013, 7.058, -10.118], [-4.013, 5.7, -10.161], [-8.005, 11.099, -10.142], [-4.063, 11.552, -9.936], [1.957, 6.96, -9.792], [-0.093, 5.722, -9.732], [-8.037, 17.324, -9.443], [-10.046, 14.202, -8.067], [-5.963, 8.492, -8.177], [-5.924, 14.202, -8.076], [-2.046, 8.592, -8.068], [-2.096, 2.949, -7.931], [-4.069, 4.481, -8.055], [-4.025, 10.169, -7.981], [-7.961, 10.089, -7.953], [-7.998, 15.674, -7.871], [-0.016, 4.331, -7.885], [-8.004, 11.427, -6.003], [-6.003, 12.735, -6.003], [-4.002, 5.714, -6.003], [-2.001, 7.021, -6.003], [-4.002, 11.427, -6.003], [-6.003, 7.021, -6.003], [4.002, 5.714, -6.003], [-10.005, 12.735, -6.003], [0.0, 5.714, -6.003], [2.001, 7.021, -6.003], [-8.004, 10.119, -4.002], [-6.003, 14.284, -4.002], [-4.002, 4.406, -4.002], [-2.001, 8.57, -4.002], [-4.002, 10.119, -4.002], [-6.003, 8.57, -4.002], [-8.004, 15.833, -4.002], [2.001, 2.857, -4.002], [0.0, 4.406, -4.002], [-2.001, 2.857, -4.002], [-8.004, 11.427, -2.001], [-6.003, 12.735, -2.001], [-4.002, 5.714, -2.001], [-2.001, 7.021, -2.001], [-4.002, 11.427, -2.001], [-6.003, 7.021, -2.001], [4.002, 5.714, -2.001], [-10.005, 12.735, -2.001], [0.0, 5.714, -2.001], [2.001, 7.021, -2.001], [-8.004, 10.119, 0.0], [-6.003, 14.284, 0.0], [-4.002, 4.406, 0.0], [-2.001, 8.57, 0.0], [-4.002, 10.119, 0.0], [-6.003, 8.57, 0.0], [-8.004, 15.833, 0.0], [2.001, 2.857, 0.0], [0.0, 4.406, 0.0], [-2.001, 2.857, 0.0], [-8.004, 11.427, 2.001], [-6.003, 12.735, 2.001], [-4.002, 5.714, 2.001], [-2.001, 7.021, 2.001], [-4.002, 11.427, 2.001], [-6.003, 7.021, 2.001], [4.002, 5.714, 2.001], [-10.005, 12.735, 2.001], [0.0, 5.714, 2.001], [2.001, 7.021, 2.001], [-8.004, 10.119, 4.002], [-6.003, 14.284, 4.002], [-4.002, 4.406, 4.002], [-2.001, 8.57, 4.002], [-4.002, 10.119, 4.002], [-6.003, 8.57, 4.002], [-8.004, 15.833, 4.002], [2.001, 2.857, 4.002], [0.0, 4.406, 4.002], [-2.001, 2.857, 4.002], [-8.004, 11.427, 6.003], [-6.003, 12.735, 6.003], [-4.002, 5.714, 6.003], [-2.001, 7.021, 6.003], [-4.002, 11.427, 6.003], [-6.003, 7.021, 6.003], [4.002, 5.714, 6.003], [-10.005, 12.735, 6.003], [0.0, 5.714, 6.003], [2.001, 7.021, 6.003], [-0.008, 4.252, 7.877], [-3.965, 10.08, 7.962], [-8.005, 15.855, 7.975], [-3.975, 4.443, 8.029], [-8.012, 10.273, 8.12], [-5.969, 14.356, 7.963], [-9.943, 14.207, 8.082], [-6.078, 8.651, 7.994], [-1.929, 8.566, 8.007], [-2.061, 2.758, 8.045], [-3.905, 11.764, 9.545], [-0.112, 5.704, 9.672], [-9.664, 13.192, 10.424], [-5.872, 12.819, 10.028], [-4.002, 5.742, 10.042], [-1.977, 7.053, 10.024], [-8.024, 17.062, 10.058], [1.872, 6.942, 10.09], [-5.938, 7.139, 10.093], [-7.959, 11.489, 10.37], [-1.671, 3.61, 11.487], [-5.206, 14.69, 11.608], [-8.644, 14.972, 12.061], [-6.214, 8.652, 12.161], [-4.055, 4.755, 12.208], [-0.856, 7.786, 12.308], [-10.468, 11.59, 12.282], [-0.516, 1.014, 12.831], [-3.05, 9.108, 13.154], [1.166, 5.271, 13.328], [-6.832, 12.804, 13.307], [-7.736, 10.68, 13.546], [-3.711, 6.848, 13.647], [0.267, 3.164, 13.7], [-2.332, 11.136, 14.288], [-6.416, 14.942, 14.291], [1.664, 7.416, 14.31], [-5.604, 7.429, 14.342], [-9.621, 11.288, 14.31], [-1.562, 3.761, 14.473], [-8.965, 13.392, 14.682], [-4.988, 9.559, 14.642], [-0.941, 5.886, 14.681], [-4.207, 11.649, 14.985], [-8.268, 15.461, 15.039], [-0.258, 7.948, 15.039], [-11.513, 11.908, 15.24], [-3.443, 4.27, 15.382], [-7.474, 8.033, 15.344], [-6.892, 10.166, 15.498], [-2.874, 6.402, 15.55], [1.132, 2.573, 15.563], [-6.07, 12.183, 15.768], [-2.083, 8.426, 15.858], [1.922, 4.606, 15.832], [-1.546, 10.584, 16.162], [-5.535, 14.373, 16.146], [2.468, 6.803, 16.172], [-8.865, 10.722, 16.349], [-4.84, 6.91, 16.44], [-0.842, 3.123, 16.49], [-7.5, 15.071, 17.107], [0.488, 7.433, 17.125], [-3.49, 11.237, 17.127], [-10.824, 11.355, 17.312], [-2.825, 3.754, 17.354], [-6.827, 7.543, 17.328], [-10.25, 13.478, 17.641], [-2.237, 5.88, 17.671], [-6.245, 9.681, 17.647], [2.531, 4.132, 17.903], [-1.474, 7.954, 17.917], [-5.473, 11.747, 17.872], [3.143, 6.231, 18.09], [-0.859, 10.056, 18.109], [-4.86, 13.855, 18.069], [-0.098, 2.609, 18.512], [-4.107, 6.437, 18.506], [-8.101, 10.238, 18.457], [-7.345, 12.341, 18.846], [0.658, 4.714, 18.886], [-3.36, 8.537, 18.896], [-6.738, 14.439, 19.068], [1.258, 6.81, 19.096], [-2.737, 10.638, 19.109], [-9.934, 10.789, 19.303], [-1.961, 3.167, 19.33], [-5.967, 6.997, 19.333], [-9.405, 12.925, 19.628], [-1.416, 5.306, 19.669], [-5.398, 9.115, 19.665], [-8.72, 14.92, 19.882], [-0.734, 7.312, 19.913], [-4.717, 11.119, 19.884], [0.638, 2.136, 20.589], [-3.372, 5.963, 20.611], [-7.344, 9.76, 20.594], [1.33, 4.166, 20.834], [-2.673, 7.983, 20.844], [-6.684, 11.823, 20.768], [1.876, 6.322, 21.192], [-2.094, 10.125, 21.18], [-6.11, 13.952, 21.155], [-1.355, 2.647, 21.419], [-5.347, 6.48, 21.474], [-9.338, 10.283, 21.402], [-0.726, 4.756, 21.63], [-4.71, 8.589, 21.661], [-8.718, 12.391, 21.582]]}}], "notes_on_the_results": {"notes": ["in 1 of its 4 cells the two crystals have mixed, so the interface isn't abrupt: the barrier there is that of the mixed layer found, and not of the contact's own crystal and face, and the interface energy includes the heat of that reaction, as far as this thin cell and short search let it go", "the search could add or remove atoms at the chemical potentials given, as if from a reservoir, and the interface energy includes what that gained; had the two crystals been their only source, with pure elements left over or the alloy's proportions shifted, the same cells would give 1.49 J/m², or less if those elements reacted in turn"]}, "run_times": ["structure search with the learned potential PET-MAD, 5 runs (196 to 278 atoms): 755 to 905 s each on 16 vCPUs (AMD EPYC, Intel Xeon).", "r²SCAN relaxation in our DFT code, 3 runs (238 to 278 atoms): 304 to 551 s each on 60 vCPUs (AMD EPYC).", "r²SCAN single point in our DFT code (278 atoms): 1,396 s on 60 vCPUs (AMD EPYC).", "r²SCAN single point in our DFT code, 3 runs (209 to 268 atoms): 120 to 314 s each on 60 vCPUs (AMD EPYC).", "r²SCAN relaxation in our DFT code (209 atoms): 354 s on 16 vCPUs (AMD EPYC)."]}